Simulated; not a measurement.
{"material": "Re in Co at 450 K", "family": "solutes at the grain boundaries of liners, plugs and other chip metals", "design": {"metal": "Co", "solute": "Re", "kelvin": 450}, "subject": "A solute's segregation to high-angle grain boundaries of a metal", "method": "The DFT code: r²SCAN with PAW at 420 eV and Gaussian smearing of 0.2 eV, extrapolated to none, with spin where the host is Co, and a starting spin on solutes that may keep one. One solute lies in a crystal of 96 to 128 atoms, or at one of three high-angle boundaries in a periodic bicrystal of 80 to 112. The learned potential PET-OMat (or PET-MAD, for Ti, and for O and F in Co, Mo and W) picks up to four sites at each, and DFT relaxes them. The boundaries' widths, the harmonic vibrations and the thermal expansion come from such a potential. White and Coghlan's isotherm combines the sites. Each energy is corrected, from DFT's stress, for the strain that the cell would release if the grain could swell or the boundary widen. The boundary's stiffness is the potential's.", "check_against_measurements": {"summary": "No usable free energy of one solute was found measured in any of these metals, so the checks are on others. On fourteen pairs in Cu, Ni, Al, Pt and Nb, the change between two solutes was 0.28 eV off, against 0.46 for predicting no change, and on ten in Fe it was 0.55 against 0.35, mostly since P and S were 1.1 and 0.7 eV too strong, with nearly every large change in the right direction. The measured values were about 0.6 of ours, so the error grows with the strength. Four pairs in hcp metals were checked, which is too few for a verdict. Ca and Y in Mg (−0.37 and −0.25 eV) were near the −0.32 and −0.27 that we derived from single boundaries' profiles (Mouhib 2024, whose own value from the peak is about −0.16, and Robson 2016). Co and Cr in Zr were too strong by 1.2 and 0.5 eV, against tracer diffusion's −0.07 and 0 (Corvalán Moya 2007), and the cause is unchecked. In an as-grown Ru film, which needn't be at equilibrium, one impurity that segregates in our calculation wasn't enriched at the boundaries (Wang and co-workers). Nothing checks the deepest site or the added volume, and the clean boundaries' energies, which the reports print, failed a check against hot metals, by threefold in W and Mo.", "properties": {"free energy of segregation to the boundaries": {"bar": "unchecked", "least_change_taken_as_resolved": "0.7 eV"}}, "failed": {"a clean boundary's energy": "an error in a change of 0.60 in the logarithm, against a bar of 0.30 and 0.50 for predicting no change"}}, "limits": "Three ordered boundaries stand for a polycrystal's. The sites fill independently, so solutes neither attract nor repel one another, beyond their own images 5 to 10 Å away. Whether the solute would dissolve or precipitate isn't tested. A site is set aside if the boundary rebuilds around it and stays so without the solute. In the small cell one grain can slide about 1 Å towards a solute. Such sites are kept, and their number is rough. A solute with no preference comes out near −0.05 eV, since the sites that are counted can make several monolayers. The boundaries in Ti, hcp Co and Au include twins or other boundaries of low energy, since some that are more general rebuild in the potential. r²SCAN in the DFT code gives hcp Co a fault of −75 mJ/m², against a measured 27 (Korner 1983), and magnetises Pd, which is held nonmagnetic here. The causes are unchecked. A solute with spin starts from one state in each cell, and no lower one is sought. In test cells of non-magnetic metals, of which only Cu's had a grain boundary, other starts lowered none by more than 0.13 eV, except Co in Au (0.7 eV). At the twist boundaries of Ti and hcp Co, the k-mesh lacks some of the cell's symmetry along its long axis, which the DFT code may warn of. The effect wasn't measured.", "values": [{"property": "volume that one dissolved atom adds", "value": 4.129, "unit": "Å³"}, {"property": "free energy of segregation to the boundaries", "value": -0.315, "unit": "eV"}, {"property": "segregation energy at the deepest site that was calculated", "value": -0.618, "unit": "eV"}], "free_energy_of_segregation_eV_by_kelvin": {"400": -0.316, "500": -0.316, "600": -0.318, "700": -0.322, "800": -0.328, "900": -0.335}, "report": "Co is fcc here, with a = 3.514 Å and a bulk modulus of 210 GPa, and is ferromagnetic, with 1.95 µB an atom.\nIn the grain, Re (in place of one Co, 12 neighbours at 2.53 Å and the next at 3.51, +0.3 µB) changes the volume by +4.13 Å³, or +38% of one Co atom's. The learned potential PET-OMat relaxed that cell, and r²SCAN relaxed it further.\nThe energy to move one Re from the grain to each site, without vibrations, so that a negative one attracts it. The learned potential PET-OMat picked and first relaxed these sites, and r²SCAN in the DFT code relaxed them further wherever its forces asked for that. A site's number names a place in that clean boundary, and is the same for every solute in this metal. Its count can take in other sites that are nearly alike.\n  Σ5(210) tilt, clean 1.48 J/m² at 0 K:\n    -0.34 eV, counted as 7.2 sites/nm² (in place of one Co, 0.0 Å from site 3, 12 neighbours at 2.60–2.64 Å and the next at 3.45, +0.4 µB)\n    -0.23 eV, counted as 14.5 sites/nm² (in place of one Co, 0.2 Å from site 2, 11 neighbours at 2.47–2.76 Å and the next at 3.02, +0.5 µB)\n    -0.07 eV, counted as 14.5 sites/nm² (in place of one Co, 0.1 Å from site 4, 12 neighbours at 2.45–2.59 Å and the next at 3.34, +0.2 µB)\n  Σ5(310) tilt, clean 1.42 J/m² at 0 K:\n    -0.62 eV, counted as 5.1 sites/nm² (in place of one Co, 0.0 Å from site 2, 14 neighbours at 2.54–2.77 Å and the next at 3.51, +0.6 µB)\n    -0.15 eV, counted as 5.1 sites/nm² (in place of one Co, 0.0 Å from site 7, with like sites only 2.49 Å apart, 12 neighbours at 2.50–2.57 Å and the next at 3.36, +0.3 µB)\n    -0.15 eV, counted as 10.2 sites/nm² (in place of one Co, 0.1 Å from site 4, 12 neighbours at 2.42–2.74 Å and the next at 3.37, +0.2 µB)\n  Σ5(100) twist, clean 1.22 J/m² at 0 K:\n    -0.35 eV, counted as 6.5 sites/nm² (in place of one Co, with the grains slid, 12 neighbours at 2.58–2.63 Å and the next at 3.41, +0.6 µB)\n    -0.08 eV, counted as 19.4 sites/nm² (in place of one Co, 0.1 Å from site 6, with like sites only 2.45 Å apart, 12 neighbours at 2.45–2.59 Å and the next at 3.46, +0.3 µB)\nTo the three boundaries together, at 450 K and a quarter of a monolayer, the free energy of segregation is -0.32 eV. It would be -0.29 without the vibrations and thermal expansion, which are the learned potential's, on the structures that it relaxed.", "cells": [{"cell": "clean grain", "dft_version": "0.2.0", "k_mesh": [6, 6, 6], "energy_eV": -554207.6411889852, "stress_GPa": [[0.1289, 0.0, -0.0], [0.0, 0.1289, 0.0], [-0.0, 0.0, 0.1289]], "total_site_moment_bohr_magnetons": 210.28, "start_made_by": "the ideal lattice", "start_angstrom": {"symbols": ["Co", "Co", "Co", "Co", "Co", "Co", "Co", "Co", "Co", "Co", "Co", "Co", "Co", "Co", "Co", "Co", "Co", "Co", "Co", "Co", "Co", "Co", "Co", "Co", "Co", "Co", "Co", "Co", "Co", "Co", "Co", "Co", "Co", "Co", "Co", "Co", "Co", "Co", "Co", "Co", "Co", "Co", "Co", "Co", "Co", "Co", "Co", "Co", "Co", "Co", "Co", "Co", "Co", "Co", "Co", "Co", "Co", "Co", "Co", "Co", "Co", "Co", "Co", "Co", "Co", "Co", "Co", "Co", "Co", "Co", "Co", "Co", "Co", "Co", "Co", "Co", "Co", "Co", "Co", "Co", "Co", "Co", "Co", "Co", "Co", "Co", "Co", "Co", "Co", "Co", "Co", "Co", "Co", "Co", "Co", "Co", "Co", "Co", "Co", "Co", "Co", "Co", "Co", "Co", "Co", "Co", "Co", "Co"], "cell": [[10.5414, 0.0, 0.0], [0.0, 10.5414, 0.0], [0.0, 0.0, 10.5414]], "positions": [[0.0, 0.0, 0.0], [0.0, 1.7569, 1.7569], [1.7569, 0.0, 1.7569], [1.7569, 1.7569, 0.0], [0.0, 0.0, 3.5138], [0.0, 1.7569, 5.2707], [1.7569, 0.0, 5.2707], [1.7569, 1.7569, 3.5138], [0.0, 0.0, 7.0276], [0.0, 1.7569, 8.7845], [1.7569, 0.0, 8.7845], [1.7569, 1.7569, 7.0276], [0.0, 3.5138, 0.0], [0.0, 5.2707, 1.7569], [1.7569, 3.5138, 1.7569], [1.7569, 5.2707, 0.0], [0.0, 3.5138, 3.5138], [0.0, 5.2707, 5.2707], [1.7569, 3.5138, 5.2707], [1.7569, 5.2707, 3.5138], [0.0, 3.5138, 7.0276], [0.0, 5.2707, 8.7845], [1.7569, 3.5138, 8.7845], [1.7569, 5.2707, 7.0276], [0.0, 7.0276, 0.0], [0.0, 8.7845, 1.7569], [1.7569, 7.0276, 1.7569], [1.7569, 8.7845, 0.0], [0.0, 7.0276, 3.5138], [0.0, 8.7845, 5.2707], [1.7569, 7.0276, 5.2707], [1.7569, 8.7845, 3.5138], [0.0, 7.0276, 7.0276], [0.0, 8.7845, 8.7845], [1.7569, 7.0276, 8.7845], [1.7569, 8.7845, 7.0276], [3.5138, 0.0, 0.0], [3.5138, 1.7569, 1.7569], [5.2707, 0.0, 1.7569], [5.2707, 1.7569, 0.0], [3.5138, 0.0, 3.5138], [3.5138, 1.7569, 5.2707], [5.2707, 0.0, 5.2707], [5.2707, 1.7569, 3.5138], [3.5138, 0.0, 7.0276], [3.5138, 1.7569, 8.7845], [5.2707, 0.0, 8.7845], [5.2707, 1.7569, 7.0276], [3.5138, 3.5138, 0.0], [3.5138, 5.2707, 1.7569], [5.2707, 3.5138, 1.7569], [5.2707, 5.2707, 0.0], [3.5138, 3.5138, 3.5138], [3.5138, 5.2707, 5.2707], [5.2707, 3.5138, 5.2707], [5.2707, 5.2707, 3.5138], [3.5138, 3.5138, 7.0276], [3.5138, 5.2707, 8.7845], [5.2707, 3.5138, 8.7845], [5.2707, 5.2707, 7.0276], [3.5138, 7.0276, 0.0], [3.5138, 8.7845, 1.7569], [5.2707, 7.0276, 1.7569], [5.2707, 8.7845, 0.0], [3.5138, 7.0276, 3.5138], [3.5138, 8.7845, 5.2707], [5.2707, 7.0276, 5.2707], [5.2707, 8.7845, 3.5138], [3.5138, 7.0276, 7.0276], [3.5138, 8.7845, 8.7845], [5.2707, 7.0276, 8.7845], [5.2707, 8.7845, 7.0276], [7.0276, 0.0, 0.0], [7.0276, 1.7569, 1.7569], [8.7845, 0.0, 1.7569], [8.7845, 1.7569, 0.0], [7.0276, 0.0, 3.5138], [7.0276, 1.7569, 5.2707], [8.7845, 0.0, 5.2707], [8.7845, 1.7569, 3.5138], [7.0276, 0.0, 7.0276], [7.0276, 1.7569, 8.7845], [8.7845, 0.0, 8.7845], [8.7845, 1.7569, 7.0276], [7.0276, 3.5138, 0.0], [7.0276, 5.2707, 1.7569], [8.7845, 3.5138, 1.7569], [8.7845, 5.2707, 0.0], [7.0276, 3.5138, 3.5138], [7.0276, 5.2707, 5.2707], [8.7845, 3.5138, 5.2707], [8.7845, 5.2707, 3.5138], [7.0276, 3.5138, 7.0276], [7.0276, 5.2707, 8.7845], [8.7845, 3.5138, 8.7845], [8.7845, 5.2707, 7.0276], [7.0276, 7.0276, 0.0], [7.0276, 8.7845, 1.7569], [8.7845, 7.0276, 1.7569], [8.7845, 8.7845, 0.0], [7.0276, 7.0276, 3.5138], [7.0276, 8.7845, 5.2707], [8.7845, 7.0276, 5.2707], [8.7845, 8.7845, 3.5138], [7.0276, 7.0276, 7.0276], [7.0276, 8.7845, 8.7845], [8.7845, 7.0276, 8.7845], [8.7845, 8.7845, 7.0276]]}, "relaxed_by_dft_angstrom": {"symbols": ["Co", "Co", "Co", "Co", "Co", "Co", "Co", "Co", "Co", "Co", "Co", "Co", "Co", "Co", "Co", "Co", "Co", "Co", "Co", "Co", "Co", "Co", "Co", "Co", "Co", "Co", "Co", "Co", "Co", "Co", "Co", "Co", "Co", "Co", "Co", "Co", "Co", "Co", "Co", "Co", "Co", "Co", "Co", "Co", "Co", "Co", "Co", "Co", "Co", "Co", "Co", "Co", "Co", "Co", "Co", "Co", "Co", "Co", "Co", "Co", "Co", "Co", "Co", "Co", "Co", "Co", "Co", "Co", "Co", "Co", "Co", "Co", "Co", "Co", "Co", "Co", "Co", "Co", "Co", "Co", "Co", "Co", "Co", "Co", "Co", "Co", "Co", "Co", "Co", "Co", "Co", "Co", "Co", "Co", "Co", "Co", "Co", "Co", "Co", "Co", "Co", "Co", "Co", "Co", "Co", "Co", "Co", "Co"], "cell": [[10.5414, 0.0, 0.0], [0.0, 10.5414, 0.0], [0.0, 0.0, 10.5414]], "positions": [[0.0, 0.0, 0.0], [0.0, 1.7569, 1.7569], [1.7569, 0.0, 1.7569], [1.7569, 1.7569, 0.0], [0.0, 0.0, 3.5138], [0.0, 1.7569, 5.2707], [1.7569, 0.0, 5.2707], [1.7569, 1.7569, 3.5138], [0.0, 0.0, 7.0276], [0.0, 1.7569, 8.7845], [1.7569, 0.0, 8.7845], [1.7569, 1.7569, 7.0276], [0.0, 3.5138, 0.0], [0.0, 5.2707, 1.7569], [1.7569, 3.5138, 1.7569], [1.7569, 5.2707, 0.0], [0.0, 3.5138, 3.5138], [0.0, 5.2707, 5.2707], [1.7569, 3.5138, 5.2707], [1.7569, 5.2707, 3.5138], [0.0, 3.5138, 7.0276], [0.0, 5.2707, 8.7845], [1.7569, 3.5138, 8.7845], [1.7569, 5.2707, 7.0276], [0.0, 7.0276, 0.0], [0.0, 8.7845, 1.7569], [1.7569, 7.0276, 1.7569], [1.7569, 8.7845, 0.0], [0.0, 7.0276, 3.5138], [0.0, 8.7845, 5.2707], [1.7569, 7.0276, 5.2707], [1.7569, 8.7845, 3.5138], [0.0, 7.0276, 7.0276], [0.0, 8.7845, 8.7845], [1.7569, 7.0276, 8.7845], [1.7569, 8.7845, 7.0276], [3.5138, 0.0, 0.0], [3.5138, 1.7569, 1.7569], [5.2707, 0.0, 1.7569], [5.2707, 1.7569, 0.0], [3.5138, 0.0, 3.5138], [3.5138, 1.7569, 5.2707], [5.2707, 0.0, 5.2707], [5.2707, 1.7569, 3.5138], [3.5138, 0.0, 7.0276], [3.5138, 1.7569, 8.7845], [5.2707, 0.0, 8.7845], [5.2707, 1.7569, 7.0276], [3.5138, 3.5138, 0.0], [3.5138, 5.2707, 1.7569], [5.2707, 3.5138, 1.7569], [5.2707, 5.2707, 0.0], [3.5138, 3.5138, 3.5138], [3.5138, 5.2707, 5.2707], [5.2707, 3.5138, 5.2707], [5.2707, 5.2707, 3.5138], [3.5138, 3.5138, 7.0276], [3.5138, 5.2707, 8.7845], [5.2707, 3.5138, 8.7845], [5.2707, 5.2707, 7.0276], [3.5138, 7.0276, 0.0], [3.5138, 8.7845, 1.7569], [5.2707, 7.0276, 1.7569], [5.2707, 8.7845, 0.0], [3.5138, 7.0276, 3.5138], [3.5138, 8.7845, 5.2707], [5.2707, 7.0276, 5.2707], [5.2707, 8.7845, 3.5138], [3.5138, 7.0276, 7.0276], [3.5138, 8.7845, 8.7845], [5.2707, 7.0276, 8.7845], [5.2707, 8.7845, 7.0276], [7.0276, 0.0, 0.0], [7.0276, 1.7569, 1.7569], [8.7845, 0.0, 1.7569], [8.7845, 1.7569, 0.0], [7.0276, 0.0, 3.5138], [7.0276, 1.7569, 5.2707], [8.7845, 0.0, 5.2707], [8.7845, 1.7569, 3.5138], [7.0276, 0.0, 7.0276], [7.0276, 1.7569, 8.7845], [8.7845, 0.0, 8.7845], [8.7845, 1.7569, 7.0276], [7.0276, 3.5138, 0.0], [7.0276, 5.2707, 1.7569], [8.7845, 3.5138, 1.7569], [8.7845, 5.2707, 0.0], [7.0276, 3.5138, 3.5138], [7.0276, 5.2707, 5.2707], [8.7845, 3.5138, 5.2707], [8.7845, 5.2707, 3.5138], [7.0276, 3.5138, 7.0276], [7.0276, 5.2707, 8.7845], [8.7845, 3.5138, 8.7845], [8.7845, 5.2707, 7.0276], [7.0276, 7.0276, 0.0], [7.0276, 8.7845, 1.7569], [8.7845, 7.0276, 1.7569], [8.7845, 8.7845, 0.0], [7.0276, 7.0276, 3.5138], [7.0276, 8.7845, 5.2707], [8.7845, 7.0276, 5.2707], [8.7845, 8.7845, 3.5138], [7.0276, 7.0276, 7.0276], [7.0276, 8.7845, 8.7845], [8.7845, 7.0276, 8.7845], [8.7845, 8.7845, 7.0276]]}}, {"cell": "grain with one Re", "site": "in place of one Co, 12 neighbours at 2.53 Å and the next at 3.51, +0.3 µB", "energy_from_the_grain_eV": 0.0, "dft_version": "0.2.0", "k_mesh": [6, 6, 6], "energy_eV": -559955.7304676109, "stress_GPa": [[-0.611, 0.0, 0.0], [0.0, -0.611, -0.0], [0.0, -0.0, -0.611]], "total_site_moment_bohr_magnetons": 207.54, "start_made_by": "relaxation in the learned potential PET-OMat", "start_angstrom": {"symbols": ["Re", "Co", "Co", "Co", "Co", "Co", "Co", "Co", "Co", "Co", "Co", "Co", "Co", "Co", "Co", "Co", "Co", "Co", "Co", "Co", "Co", "Co", "Co", "Co", "Co", "Co", "Co", "Co", "Co", "Co", "Co", "Co", "Co", "Co", "Co", "Co", "Co", "Co", "Co", "Co", "Co", "Co", "Co", "Co", "Co", "Co", "Co", "Co", "Co", "Co", "Co", "Co", "Co", "Co", "Co", "Co", "Co", "Co", "Co", "Co", "Co", "Co", "Co", "Co", "Co", "Co", "Co", "Co", "Co", "Co", "Co", "Co", "Co", "Co", "Co", "Co", "Co", "Co", "Co", "Co", "Co", "Co", "Co", "Co", "Co", "Co", "Co", "Co", "Co", "Co", "Co", "Co", "Co", "Co", "Co", "Co", "Co", "Co", "Co", "Co", "Co", "Co", "Co", "Co", "Co", "Co", "Co", "Co"], "cell": [[10.5414, 0.0, 0.0], [0.0, 10.5414, 0.0], [0.0, 0.0, 10.5414]], "positions": [[0.001141, 0.002503, 0.005775], [0.001141, 1.782839, 1.786111], [1.781478, 0.002503, 1.786111], [1.781478, 1.782839, 0.005775], [0.001141, 0.002503, 3.520329], [0.001141, 1.761435, 5.276475], [1.760073, 0.002503, 5.276475], [1.761579, 1.76294, 3.522285], [0.001141, 0.002503, 7.032621], [0.001141, 1.782839, 8.766839], [1.781478, 0.002503, 8.766839], [1.761579, 1.76294, 7.030665], [0.001141, 3.517057, 0.005775], [0.001141, 5.273203, 1.764707], [1.761579, 3.519013, 1.766212], [1.760073, 5.273203, 0.005775], [0.001141, 3.524515, 3.527787], [0.001141, 5.273203, 5.276475], [1.760769, 3.518791, 5.276475], [1.760769, 5.273203, 3.522063], [0.001141, 3.524515, 7.025163], [0.001141, 5.273203, 8.788243], [1.761579, 3.519013, 8.786738], [1.760769, 5.273203, 7.030887], [0.001141, 7.029349, 0.005775], [0.001141, 8.763567, 1.786111], [1.761579, 7.027393, 1.766212], [1.781478, 8.763567, 0.005775], [0.001141, 7.021891, 3.527787], [0.001141, 8.784971, 5.276475], [1.760769, 7.027615, 5.276475], [1.761579, 8.783466, 3.522285], [0.001141, 7.021891, 7.025163], [0.001141, 8.763567, 8.766839], [1.761579, 7.027393, 8.786738], [1.761579, 8.783466, 7.030665], [3.515695, 0.002503, 0.005775], [3.517651, 1.76294, 1.766212], [5.271841, 0.002503, 1.764707], [5.271841, 1.761435, 0.005775], [3.523153, 0.002503, 3.527787], [3.51743, 1.76213, 5.276475], [5.271841, 0.002503, 5.276475], [5.271841, 1.76213, 3.522063], [3.523153, 0.002503, 7.025163], [3.517651, 1.76294, 8.786738], [5.271841, 0.002503, 8.788243], [5.271841, 1.76213, 7.030887], [3.523153, 3.524515, 0.005775], [3.51743, 5.273203, 1.765402], [5.271841, 3.518791, 1.765402], [5.271841, 5.273203, 0.005775], [3.516704, 3.518065, 3.521337], [3.516667, 5.273203, 5.276475], [5.271841, 3.518029, 5.276475], [5.271841, 5.273203, 3.521301], [3.516704, 3.518065, 7.031613], [3.51743, 5.273203, 8.787548], [5.271841, 3.518791, 8.787548], [5.271841, 5.273203, 7.031649], [3.523153, 7.021891, 0.005775], [3.517651, 8.783466, 1.766212], [5.271841, 7.027615, 1.765402], [5.271841, 8.784971, 0.005775], [3.516704, 7.028341, 3.521337], [3.51743, 8.784276, 5.276475], [5.271841, 7.028377, 5.276475], [5.271841, 8.784276, 3.522063], [3.516704, 7.028341, 7.031613], [3.517651, 8.783466, 8.786738], [5.271841, 7.027615, 8.787548], [5.271841, 8.784276, 7.030887], [7.027988, 0.002503, 0.005775], [7.026031, 1.76294, 1.766212], [8.762205, 0.002503, 1.786111], [8.762205, 1.782839, 0.005775], [7.02053, 0.002503, 3.527787], [7.026253, 1.76213, 5.276475], [8.783609, 0.002503, 5.276475], [8.782104, 1.76294, 3.522285], [7.02053, 0.002503, 7.025163], [7.026031, 1.76294, 8.786738], [8.762205, 0.002503, 8.766839], [8.782104, 1.76294, 7.030665], [7.02053, 3.524515, 0.005775], [7.026253, 5.273203, 1.765402], [8.782104, 3.519013, 1.766212], [8.783609, 5.273203, 0.005775], [7.026979, 3.518065, 3.521337], [7.027016, 5.273203, 5.276475], [8.782914, 3.518791, 5.276475], [8.782914, 5.273203, 3.522063], [7.026979, 3.518065, 7.031613], [7.026253, 5.273203, 8.787548], [8.782104, 3.519013, 8.786738], [8.782914, 5.273203, 7.030887], [7.02053, 7.021891, 0.005775], [7.026031, 8.783466, 1.766212], [8.782104, 7.027393, 1.766212], [8.762205, 8.763567, 0.005775], [7.026979, 7.028341, 3.521337], [7.026253, 8.784276, 5.276475], [8.782914, 7.027615, 5.276475], [8.782104, 8.783466, 3.522285], [7.026979, 7.028341, 7.031613], [7.026031, 8.783466, 8.786738], [8.782104, 7.027393, 8.786738], [8.782104, 8.783466, 7.030665]]}, "relaxed_by_dft_angstrom": {"symbols": ["Re", "Co", "Co", "Co", "Co", "Co", "Co", "Co", "Co", "Co", "Co", "Co", "Co", "Co", "Co", "Co", "Co", "Co", "Co", "Co", "Co", "Co", "Co", "Co", "Co", "Co", "Co", "Co", "Co", "Co", "Co", "Co", "Co", "Co", "Co", "Co", "Co", "Co", "Co", "Co", "Co", "Co", "Co", "Co", "Co", "Co", "Co", "Co", "Co", "Co", "Co", "Co", "Co", "Co", "Co", "Co", "Co", "Co", "Co", "Co", "Co", "Co", "Co", "Co", "Co", "Co", "Co", "Co", "Co", "Co", "Co", "Co", "Co", "Co", "Co", "Co", "Co", "Co", "Co", "Co", "Co", "Co", "Co", "Co", "Co", "Co", "Co", "Co", "Co", "Co", "Co", "Co", "Co", "Co", "Co", "Co", "Co", "Co", "Co", "Co", "Co", "Co", "Co", "Co", "Co", "Co", "Co", "Co"], "cell": [[10.5414, 0.0, 0.0], [0.0, 10.5414, 0.0], [0.0, 0.0, 10.5414]], "positions": [[0.001141, 0.002503, 0.005775], [0.001141, 1.792195, 1.795467], [1.790833, 0.002503, 1.795467], [1.790833, 1.792195, 0.005775], [0.001141, 0.002503, 3.518787], [0.001141, 1.76027, 5.276475], [1.758908, 0.002503, 5.276475], [1.763275, 1.764637, 3.52376], [0.001141, 0.002503, 7.034163], [0.001141, 1.792195, 8.757483], [1.790833, 0.002503, 8.757483], [1.763275, 1.764637, 7.02919], [0.001141, 3.515515, 0.005775], [0.001141, 5.273203, 1.763542], [1.763275, 3.520488, 1.767909], [1.758908, 5.273203, 0.005775], [0.001141, 3.525714, 3.528986], [0.001141, 5.273203, 5.276475], [1.761017, 3.521269, 5.276475], [1.761017, 5.273203, 3.524541], [0.001141, 3.525714, 7.023964], [0.001141, 5.273203, 8.789408], [1.763275, 3.520488, 8.785041], [1.761017, 5.273203, 7.028409], [0.001141, 7.030891, 0.005775], [0.001141, 8.754211, 1.795467], [1.763275, 7.025918, 1.767909], [1.790833, 8.754211, 0.005775], [0.001141, 7.020692, 3.528986], [0.001141, 8.786136, 5.276475], [1.761017, 7.025137, 5.276475], [1.763275, 8.781769, 3.52376], [0.001141, 7.020692, 7.023964], [0.001141, 8.754211, 8.757483], [1.763275, 7.025918, 8.785041], [1.763275, 8.781769, 7.02919], [3.514153, 0.002503, 0.005775], [3.519126, 1.764637, 1.767909], [5.271841, 0.002503, 1.763542], [5.271841, 1.76027, 0.005775], [3.524352, 0.002503, 3.528986], [3.519907, 1.762379, 5.276475], [5.271841, 0.002503, 5.276475], [5.271841, 1.762379, 3.524541], [3.524352, 0.002503, 7.023964], [3.519126, 1.764637, 8.785041], [5.271841, 0.002503, 8.789408], [5.271841, 1.762379, 7.028409], [3.524352, 3.525714, 0.005775], [3.519907, 5.273203, 1.765651], [5.271841, 3.521269, 1.765651], [5.271841, 5.273203, 0.005775], [3.518479, 3.519841, 3.523113], [3.517025, 5.273203, 5.276475], [5.271841, 3.518386, 5.276475], [5.271841, 5.273203, 3.521658], [3.518479, 3.519841, 7.029837], [3.519907, 5.273203, 8.787299], [5.271841, 3.521269, 8.787299], [5.271841, 5.273203, 7.031292], [3.524352, 7.020692, 0.005775], [3.519126, 8.781769, 1.767909], [5.271841, 7.025137, 1.765651], [5.271841, 8.786136, 0.005775], [3.518479, 7.026565, 3.523113], [3.519907, 8.784027, 5.276475], [5.271841, 7.02802, 5.276475], [5.271841, 8.784027, 3.524541], [3.518479, 7.026565, 7.029837], [3.519126, 8.781769, 8.785041], [5.271841, 7.025137, 8.787299], [5.271841, 8.784027, 7.028409], [7.02953, 0.002503, 0.005775], [7.024556, 1.764637, 1.767909], [8.75285, 0.002503, 1.795467], [8.75285, 1.792195, 0.005775], [7.019331, 0.002503, 3.528986], [7.023775, 1.762379, 5.276475], [8.784774, 0.002503, 5.276475], [8.780408, 1.764637, 3.52376], [7.019331, 0.002503, 7.023964], [7.024556, 1.764637, 8.785041], [8.75285, 0.002503, 8.757483], [8.780408, 1.764637, 7.02919], [7.019331, 3.525714, 0.005775], [7.023775, 5.273203, 1.765651], [8.780408, 3.520488, 1.767909], [8.784774, 5.273203, 0.005775], [7.025203, 3.519841, 3.523113], [7.026658, 5.273203, 5.276475], [8.782665, 3.521269, 5.276475], [8.782665, 5.273203, 3.524541], [7.025203, 3.519841, 7.029837], [7.023775, 5.273203, 8.787299], [8.780408, 3.520488, 8.785041], [8.782665, 5.273203, 7.028409], [7.019331, 7.020692, 0.005775], [7.024556, 8.781769, 1.767909], [8.780408, 7.025918, 1.767909], [8.75285, 8.754211, 0.005775], [7.025203, 7.026565, 3.523113], [7.023775, 8.784027, 5.276475], [8.782665, 7.025137, 5.276475], [8.780408, 8.781769, 3.52376], [7.025203, 7.026565, 7.029837], [7.024556, 8.781769, 8.785041], [8.780408, 7.025918, 8.785041], [8.780408, 8.781769, 7.02919]]}}, {"cell": "clean Σ5(210) tilt boundary", "dft_version": "0.2.0", "k_mesh": [5, 4, 2], "energy_eV": -451566.4246210194, "stress_GPa": [[1.6314, -0.0106, 0.0351], [-0.0106, 3.216, 0.0229], [0.0351, 0.0229, 0.1059]], "total_site_moment_bohr_magnetons": 171.86, "start_made_by": "relaxation in the learned potential PET-OMat", "start_angstrom": {"symbols": ["Co", "Co", "Co", "Co", "Co", "Co", "Co", "Co", "Co", "Co", "Co", "Co", "Co", "Co", "Co", "Co", "Co", "Co", "Co", "Co", "Co", "Co", "Co", "Co", "Co", "Co", "Co", "Co", "Co", "Co", "Co", "Co", "Co", "Co", "Co", "Co", "Co", "Co", "Co", "Co", "Co", "Co", "Co", "Co", "Co", "Co", "Co", "Co", "Co", "Co", "Co", "Co", "Co", "Co", "Co", "Co", "Co", "Co", "Co", "Co", "Co", "Co", "Co", "Co", "Co", "Co", "Co", "Co", "Co", "Co", "Co", "Co", "Co", "Co", "Co", "Co", "Co", "Co", "Co", "Co", "Co", "Co", "Co", "Co", "Co", "Co", "Co", "Co"], "cell": [[7.0276, 0.0, 0.0], [0.0, 7.857096, -0.0], [-1.7569, -0.78571, 17.805987]], "positions": [[1.753147, 3.133728, 14.070207], [3.510207, 4.693011, 14.590036], [1.753363, 6.259583, 15.442981], [1.753302, 3.944539, 16.295298], [3.510115, 5.486709, 17.005949], [5.267083, -0.78548, 17.817278], [1.753352, 1.585137, 0.82262], [3.510165, 3.127307, 1.533271], [3.510104, 0.812263, 2.385587], [1.75326, 2.378835, 3.238532], [3.510319, 3.938118, 3.758361], [1.752694, 5.520577, 12.975297], [1.753119, 3.137698, 11.877654], [3.509909, 4.696283, 11.354159], [3.509965, 2.325697, 10.513047], [1.753144, 3.947771, 9.649158], [1.753283, 1.571649, 8.914284], [3.510322, 3.124075, 8.17941], [1.753502, 4.74615, 7.315522], [1.753558, 2.375563, 6.474409], [3.510348, 3.934149, 5.950914], [3.510773, 1.551269, 4.853271], [3.510047, 7.062276, 14.070207], [5.267107, 0.764463, 14.590036], [3.510263, 2.331036, 15.442981], [3.510202, 0.015991, 16.295298], [5.267015, 1.558161, 17.005949], [-0.003617, 3.143068, 17.817278], [3.510252, 5.513685, 0.82262], [5.267065, 7.055855, 1.533271], [5.267004, 4.740811, 2.385587], [3.51016, 6.307383, 3.238532], [5.267219, 0.00957, 3.758361], [3.509594, 1.59203, 12.975297], [3.510019, 7.066245, 11.877654], [5.266809, 0.767735, 11.354159], [5.266865, 6.254244, 10.513047], [3.510044, 0.019223, 9.649158], [3.510183, 5.500197, 8.914284], [5.267222, 7.052623, 8.17941], [3.510402, 0.817602, 7.315522], [3.510458, 6.304111, 6.474409], [5.267248, 0.005601, 5.950914], [5.267673, 5.479817, 4.853271], [5.266947, 3.133728, 14.070207], [-0.003593, 4.693011, 14.590036], [5.267163, 6.259583, 15.442981], [5.267102, 3.944539, 16.295298], [-0.003685, 5.486709, 17.005949], [1.753283, -0.78548, 17.817278], [5.267152, 1.585137, 0.82262], [-0.003635, 3.127307, 1.533271], [-0.003696, 0.812263, 2.385587], [5.26706, 2.378835, 3.238532], [-0.003481, 3.938118, 3.758361], [5.266494, 5.520577, 12.975297], [5.266919, 3.137698, 11.877654], [-0.003891, 4.696283, 11.354159], [-0.003835, 2.325697, 10.513047], [5.266944, 3.947771, 9.649158], [5.267083, 1.571649, 8.914284], [-0.003478, 3.124075, 8.17941], [5.267302, 4.74615, 7.315522], [5.267358, 2.375563, 6.474409], [-0.003452, 3.934149, 5.950914], [-0.003027, 1.551269, 4.853271], [-0.003753, 7.062276, 14.070207], [1.753307, 0.764463, 14.590036], [-0.003537, 2.331036, 15.442981], [-0.003598, 0.015991, 16.295298], [1.753215, 1.558161, 17.005949], [3.510183, 3.143068, 17.817278], [-0.003548, 5.513685, 0.82262], [1.753265, 7.055855, 1.533271], [1.753204, 4.740811, 2.385587], [-0.00364, 6.307383, 3.238532], [1.753419, 0.00957, 3.758361], [-0.004206, 1.59203, 12.975297], [-0.003781, 7.066245, 11.877654], [1.753009, 0.767735, 11.354159], [1.753065, 6.254244, 10.513047], [-0.003756, 0.019223, 9.649158], [-0.003617, 5.500197, 8.914284], [1.753422, 7.052623, 8.17941], [-0.003398, 0.817602, 7.315522], [-0.003342, 6.304111, 6.474409], [1.753448, 0.005601, 5.950914], [1.753873, 5.479817, 4.853271]]}, "relaxed_by_dft_angstrom": {"symbols": ["Co", "Co", "Co", "Co", "Co", "Co", "Co", "Co", "Co", "Co", "Co", "Co", "Co", "Co", "Co", "Co", "Co", "Co", "Co", "Co", "Co", "Co", "Co", "Co", "Co", "Co", "Co", "Co", "Co", "Co", "Co", "Co", "Co", "Co", "Co", "Co", "Co", "Co", "Co", "Co", "Co", "Co", "Co", "Co", "Co", "Co", "Co", "Co", "Co", "Co", "Co", "Co", "Co", "Co", "Co", "Co", "Co", "Co", "Co", "Co", "Co", "Co", "Co", "Co", "Co", "Co", "Co", "Co", "Co", "Co", "Co", "Co", "Co", "Co", "Co", "Co", "Co", "Co", "Co", "Co", "Co", "Co", "Co", "Co", "Co", "Co", "Co", "Co"], "cell": [[7.0276, 0.0, 0.0], [0.0, 7.857096, 0.0], [-1.7569, -0.78571, 17.805987]], "positions": [[1.753403, 3.126752, 14.063715], [3.510309, 4.68473, 14.605615], [1.753304, 6.254845, 15.459917], [1.75337, 3.94184, 16.287407], [3.510266, 5.491234, 17.007361], [5.267083, -0.78548, 17.817278], [1.753201, 1.580612, 0.821207], [3.510097, 3.130007, 1.541161], [3.510163, 0.817001, 2.368651], [1.753158, 2.387116, 3.222953], [3.510063, 3.945094, 3.764853], [1.753025, 5.52484, 12.976732], [1.752983, 3.131037, 11.879602], [3.509924, 4.687573, 11.351225], [3.509956, 2.321942, 10.498071], [1.753191, 3.946679, 9.653115], [1.753283, 1.571649, 8.914284], [3.510276, 3.125167, 8.175454], [1.753511, 4.749904, 7.330497], [1.753543, 2.384273, 6.477343], [3.510484, 3.940809, 5.948966], [3.510442, 1.547006, 4.851836], [3.510303, 7.0553, 14.063715], [5.267209, 0.756182, 14.605615], [3.510204, 2.326297, 15.459917], [3.51027, 0.013292, 16.287407], [5.267166, 1.562686, 17.007361], [-0.003617, 3.143068, 17.817278], [3.510101, 5.50916, 0.821207], [5.266997, 7.058555, 1.541161], [5.267063, 4.745549, 2.368651], [3.510058, 6.315664, 3.222953], [5.266963, 0.016546, 3.764853], [3.509925, 1.596292, 12.976732], [3.509883, 7.059585, 11.879602], [5.266824, 0.759025, 11.351225], [5.266856, 6.25049, 10.498071], [3.510091, 0.018131, 9.653115], [3.510183, 5.500197, 8.914284], [5.267176, 7.053715, 8.175454], [3.510411, 0.821356, 7.330497], [3.510443, 6.312821, 6.477343], [5.267384, 0.012261, 5.948966], [5.267342, 5.475554, 4.851836], [5.267203, 3.126752, 14.063715], [-0.003491, 4.68473, 14.605615], [5.267104, 6.254845, 15.459917], [5.26717, 3.94184, 16.287407], [-0.003534, 5.491234, 17.007361], [1.753283, -0.78548, 17.817278], [5.267001, 1.580612, 0.821207], [-0.003703, 3.130007, 1.541161], [-0.003637, 0.817001, 2.368651], [5.266958, 2.387116, 3.222953], [-0.003737, 3.945094, 3.764853], [5.266825, 5.52484, 12.976732], [5.266783, 3.131037, 11.879602], [-0.003876, 4.687573, 11.351225], [-0.003844, 2.321942, 10.498071], [5.266991, 3.946679, 9.653115], [5.267083, 1.571649, 8.914284], [-0.003524, 3.125167, 8.175454], [5.267311, 4.749904, 7.330497], [5.267343, 2.384273, 6.477343], [-0.003316, 3.940809, 5.948966], [-0.003358, 1.547006, 4.851836], [-0.003497, 7.0553, 14.063715], [1.753409, 0.756182, 14.605615], [-0.003596, 2.326297, 15.459917], [-0.00353, 0.013292, 16.287407], [1.753366, 1.562686, 17.007361], [3.510183, 3.143068, 17.817278], [-0.003699, 5.50916, 0.821207], [1.753197, 7.058555, 1.541161], [1.753263, 4.745549, 2.368651], [-0.003742, 6.315664, 3.222953], [1.753163, 0.016546, 3.764853], [-0.003875, 1.596292, 12.976732], [-0.003917, 7.059585, 11.879602], [1.753024, 0.759025, 11.351225], [1.753056, 6.25049, 10.498071], [-0.003709, 0.018131, 9.653115], [-0.003617, 5.500197, 8.914284], [1.753376, 7.053715, 8.175454], [-0.003389, 0.821356, 7.330497], [-0.003357, 6.312821, 6.477343], [1.753584, 0.012261, 5.948966], [1.753542, 5.475554, 4.851836]]}}, {"cell": "Σ5(210) tilt boundary with one Re", "site": "in place of one Co, 0.0 Å from site 3, 12 neighbours at 2.60–2.64 Å and the next at 3.45, +0.4 µB", "energy_from_the_grain_eV": -0.341, "dft_version": "0.2.0", "k_mesh": [5, 4, 2], "energy_eV": -457314.8540047889, "stress_GPa": [[1.0053, -0.0011, 0.0085], [-0.0011, 2.6187, -0.0028], [0.0085, -0.0028, -0.8121]], "total_site_moment_bohr_magnetons": 169.77, "start_made_by": "relaxation in the learned potential PET-OMat", "start_angstrom": {"symbols": ["Co", "Co", "Co", "Co", "Co", "Co", "Co", "Co", "Co", "Co", "Co", "Co", "Co", "Co", "Co", "Co", "Co", "Co", "Co", "Co", "Co", "Co", "Co", "Co", "Co", "Co", "Co", "Co", "Co", "Co", "Co", "Co", "Co", "Co", "Co", "Co", "Co", "Co", "Co", "Co", "Co", "Co", "Co", "Co", "Co", "Co", "Co", "Co", "Co", "Co", "Co", "Co", "Co", "Co", "Co", "Co", "Co", "Co", "Co", "Co", "Co", "Co", "Co", "Co", "Co", "Co", "Co", "Co", "Co", "Co", "Co", "Co", "Co", "Co", "Co", "Co", "Co", "Re", "Co", "Co", "Co", "Co", "Co", "Co", "Co", "Co", "Co", "Co"], "cell": [[7.0276, 0.0, 0.0], [0.0, 7.857096, 0.0], [-1.7569, -0.78571, 17.805987]], "positions": [[1.777669, 3.135042, 14.076445], [3.509979, 4.695259, 14.645224], [1.749508, 6.250296, 15.465241], [1.748484, 3.937779, 16.302266], [3.509789, 5.487034, 17.023015], [5.268079, -0.789827, 17.8272], [1.752909, 1.579484, 0.833822], [3.510486, 3.129498, 1.555698], [3.509665, 0.816333, 2.376522], [1.753263, 2.388061, 3.231721], [3.509455, 3.948609, 3.772767], [1.770897, 5.519201, 12.98159], [1.779002, 3.142129, 11.877564], [3.509188, 4.702987, 11.320717], [3.509818, 2.327055, 10.478037], [1.748655, 3.949533, 9.650277], [1.752842, 1.580187, 8.90313], [3.510332, 3.133877, 8.17073], [1.753613, 4.758678, 7.332284], [1.753974, 2.394243, 6.467474], [3.510838, 3.952764, 5.952282], [3.510138, 1.549595, 4.853657], [3.511314, 7.056346, 14.072195], [5.252121, 0.754879, 14.653262], [3.509494, 2.325964, 15.491534], [3.509312, 0.002282, 16.310759], [5.267104, 1.561472, 17.029083], [-0.00398, 3.142625, 17.838534], [3.509857, 5.508491, 0.833598], [5.26667, 7.058699, 1.550903], [5.266615, 4.747078, 2.380247], [3.509479, 6.317874, 3.231292], [5.267068, 0.018441, 3.771706], [3.512013, 1.587708, 12.98159], [3.510871, 7.064196, 11.881813], [5.252748, 0.763212, 11.312706], [5.271141, 6.250834, 10.504303], [3.50998, 0.015043, 9.641625], [3.510427, 5.504959, 8.91099], [5.269711, 7.058219, 8.179043], [3.510542, 0.830155, 7.327185], [3.510349, 6.322595, 6.479406], [5.26915, 0.018562, 5.954187], [5.268089, 5.481862, 4.85713], [5.24236, 3.134614, 14.077055], [-0.003877, 4.673339, 14.586556], [5.270557, 6.249783, 15.466528], [5.271359, 3.937494, 16.302186], [-0.003566, 5.48527, 17.01279], [1.751498, -0.790024, 17.827306], [5.266716, 1.579242, 0.836101], [-0.004675, 3.129459, 1.55498], [-0.003384, 0.816631, 2.377076], [5.266308, 2.389057, 3.234584], [-0.003203, 3.947524, 3.771123], [5.249276, 5.518082, 12.981995], [5.241583, 3.14366, 11.8771], [-0.003561, 4.679461, 11.382319], [-0.003331, 2.335922, 10.480348], [5.272046, 3.949156, 9.649734], [5.267966, 1.580419, 8.902329], [-0.003363, 3.132924, 8.163481], [5.267563, 4.758535, 7.33201], [5.266279, 2.394252, 6.466807], [-0.002728, 3.953884, 5.950541], [-0.002627, 1.550635, 4.854737], [-0.004328, 7.05869, 14.070427], [1.767964, 0.75514, 14.648888], [-0.003427, 2.332553, 15.489393], [-0.003537, 0.010256, 16.298742], [1.752905, 1.56163, 17.029074], [3.509737, 3.142797, 17.834075], [-0.004045, 5.508514, 0.833397], [1.75278, 7.056176, 1.548694], [1.753255, 4.746403, 2.38037], [-0.003646, 6.317587, 3.231051], [1.753147, 0.017814, 3.771336], [-0.006238, 1.613524, 12.980932], [-0.003719, 7.064294, 11.883771], [1.766572, 0.763406, 11.315903], [1.749103, 6.251877, 10.503964], [-0.003358, 0.023819, 9.654339], [-0.003343, 5.502209, 8.921831], [1.751353, 7.058295, 8.178765], [-0.003065, 0.830731, 7.329476], [-0.003859, 6.320069, 6.482893], [1.752718, 0.0185, 5.953979], [1.753036, 5.48254, 4.858454]]}, "relaxed_by_dft_angstrom": {"symbols": ["Co", "Co", "Co", "Co", "Co", "Co", "Co", "Co", "Co", "Co", "Co", "Co", "Co", "Co", "Co", "Co", "Co", "Co", "Co", "Co", "Co", "Co", "Co", "Co", "Co", "Co", "Co", "Co", "Co", "Co", "Co", "Co", "Co", "Co", "Co", "Co", "Co", "Co", "Co", "Co", "Co", "Co", "Co", "Co", "Co", "Co", "Co", "Co", "Co", "Co", "Co", "Co", "Co", "Co", "Co", "Co", "Co", "Co", "Co", "Co", "Co", "Co", "Co", "Co", "Co", "Co", "Co", "Co", "Co", "Co", "Co", "Co", "Co", "Co", "Co", "Co", "Co", "Re", "Co", "Co", "Co", "Co", "Co", "Co", "Co", "Co", "Co", "Co"], "cell": [[7.0276, 0.0, 0.0], [0.0, 7.857096, 0.0], [-1.7569, -0.78571, 17.805987]], "positions": [[1.79863, 3.137646, 14.077628], [3.510454, 4.70175, 14.653048], [1.747779, 6.252537, 15.473715], [1.748668, 3.938017, 16.307584], [3.51023, 5.481821, 17.024605], [5.268228, -0.792349, 17.835584], [1.753356, 1.579333, 0.840694], [3.510195, 3.132158, 1.558581], [3.510774, 0.819763, 2.383915], [1.754181, 2.391173, 3.238298], [3.508644, 3.949542, 3.771069], [1.775047, 5.525315, 12.98319], [1.79449, 3.142383, 11.878633], [3.509854, 4.707396, 11.31507], [3.510242, 2.328955, 10.459329], [1.748425, 3.946799, 9.646696], [1.750747, 1.580375, 8.888389], [3.510021, 3.134264, 8.162468], [1.753167, 4.757652, 7.328256], [1.75361, 2.394726, 6.459861], [3.509901, 3.95228, 5.947959], [3.509892, 1.548882, 4.85305], [3.510816, 7.05858, 14.075696], [5.237545, 0.754816, 14.682217], [3.510134, 2.328513, 15.511541], [3.510216, 0.000447, 16.324066], [5.270674, 1.562468, 17.041224], [-0.003519, 3.143234, 17.842314], [3.509838, 5.510573, 0.837811], [5.266669, 7.058011, 1.553133], [5.267184, 4.751466, 2.388603], [3.508183, 6.320261, 3.241182], [5.268121, 0.017793, 3.76993], [3.510765, 1.565597, 12.981639], [3.509968, 7.066139, 11.879713], [5.238, 0.7621, 11.280335], [5.271956, 6.251775, 10.495614], [3.510018, 0.01133, 9.629142], [3.509879, 5.49859, 8.910861], [5.267187, 7.052981, 8.168903], [3.509744, 0.8287, 7.320943], [3.510564, 6.319526, 6.469456], [5.267207, 0.019949, 5.95038], [5.269703, 5.480278, 4.856692], [5.221956, 3.137373, 14.078252], [-0.003459, 4.669937, 14.585039], [5.272712, 6.25231, 15.473156], [5.272048, 3.937708, 16.307767], [-0.003305, 5.484696, 17.016998], [1.752097, -0.791902, 17.836556], [5.266917, 1.581553, 0.840374], [-0.003708, 3.131465, 1.558603], [-0.004361, 0.820239, 2.382151], [5.266035, 2.391518, 3.241688], [-0.002251, 3.946598, 3.770754], [5.245318, 5.525357, 12.981298], [5.22516, 3.142592, 11.879345], [-0.003498, 4.677513, 11.379504], [-0.004397, 2.33294, 10.476108], [5.271433, 3.947097, 9.647267], [5.269294, 1.580725, 8.886836], [-0.003789, 3.132349, 8.160693], [5.266996, 4.757398, 7.327632], [5.266598, 2.394958, 6.458311], [-0.003675, 3.953218, 5.949513], [-0.003437, 1.551411, 4.851839], [-0.003694, 7.061802, 14.075206], [1.783604, 0.754167, 14.681633], [-0.003283, 2.33195, 15.487608], [-0.00326, 0.008346, 16.309262], [1.749885, 1.562282, 17.041582], [3.510348, 3.144975, 17.842611], [-0.003349, 5.51089, 0.836903], [1.753585, 7.057421, 1.551826], [1.75289, 4.750627, 2.385658], [-0.001985, 6.319919, 3.237446], [1.751858, 0.020196, 3.77012], [-0.00337, 1.609471, 12.982846], [-0.004264, 7.069123, 11.878561], [1.781699, 0.762442, 11.281544], [1.748043, 6.252005, 10.496464], [-0.004241, 0.018982, 9.642171], [-0.003872, 5.500558, 8.917333], [1.75289, 7.053232, 8.169602], [-0.003445, 0.826924, 7.318871], [-0.003796, 6.319713, 6.473583], [1.752954, 0.019022, 5.950169], [1.750594, 5.480814, 4.858495]]}}, {"cell": "Σ5(210) tilt boundary with one Re", "site": "in place of one Co, 0.2 Å from site 2, 11 neighbours at 2.47–2.76 Å and the next at 3.02, +0.5 µB", "energy_from_the_grain_eV": -0.226, "dft_version": "0.2.0", "k_mesh": [5, 4, 2], "energy_eV": -457314.74467129936, "stress_GPa": [[0.8295, 0.0011, 0.0075], [0.0011, 2.3678, 0.3443], [0.0075, 0.3443, -0.4863]], "total_site_moment_bohr_magnetons": 169.87, "start_made_by": "relaxation in the learned potential PET-OMat", "start_angstrom": {"symbols": ["Co", "Co", "Co", "Co", "Co", "Co", "Co", "Co", "Co", "Co", "Co", "Co", "Co", "Co", "Co", "Co", "Co", "Co", "Co", "Co", "Co", "Co", "Co", "Re", "Co", "Co", "Co", "Co", "Co", "Co", "Co", "Co", "Co", "Co", "Co", "Co", "Co", "Co", "Co", "Co", "Co", "Co", "Co", "Co", "Co", "Co", "Co", "Co", "Co", "Co", "Co", "Co", "Co", "Co", "Co", "Co", "Co", "Co", "Co", "Co", "Co", "Co", "Co", "Co", "Co", "Co", "Co", "Co", "Co", "Co", "Co", "Co", "Co", "Co", "Co", "Co", "Co", "Co", "Co", "Co", "Co", "Co", "Co", "Co", "Co", "Co", "Co", "Co"], "cell": [[7.0276, 0.0, 0.0], [0.0, 7.857096, 0.0], [-1.7569, -0.78571, 17.805987]], "positions": [[1.752517, 3.14227, 14.069984], [3.504374, 4.676923, 14.625279], [1.753382, 6.227596, 15.521504], [1.753587, 3.918204, 16.310177], [3.518459, 5.471529, 17.026042], [5.266837, -0.801933, 17.826064], [1.750439, 1.566497, 0.825287], [3.509622, 3.116408, 1.553615], [3.509192, 0.807559, 2.380039], [1.75189, 2.378034, 3.228375], [3.510525, 3.936979, 3.77424], [1.752769, 5.486186, 12.975947], [1.753119, 3.166972, 11.869258], [3.526645, 4.710563, 11.354646], [3.514613, 2.341735, 10.498578], [1.75326, 3.966874, 9.650819], [1.753354, 1.595197, 8.905812], [3.512408, 3.146065, 8.179175], [1.75298, 4.77015, 7.334332], [1.752983, 2.405071, 6.470948], [3.513285, 3.958543, 5.956843], [3.51335, 1.552942, 4.856951], [3.430553, 7.007266, 14.064424], [5.266849, 0.723529, 14.466515], [3.512687, 2.330209, 15.466731], [3.508839, -0.009395, 16.291574], [5.267002, 1.541466, 16.996373], [-0.004983, 3.121711, 17.830197], [3.509806, 5.494602, 0.83492], [5.267993, 7.047102, 1.551738], [5.266254, 4.73496, 2.379239], [3.509247, 6.307725, 3.228635], [5.267149, 0.009912, 3.772464], [3.427427, 1.612122, 12.962256], [3.494131, 7.087443, 11.88753], [5.266278, 0.776493, 11.422009], [5.266949, 6.281841, 10.502951], [3.51843, 0.038688, 9.655809], [3.51298, 5.521617, 8.918447], [5.26744, 7.072721, 8.17632], [3.511744, 0.841221, 7.335722], [3.509975, 6.331003, 6.479991], [5.267405, 0.029301, 5.954585], [5.266758, 5.480813, 4.857808], [5.267858, 3.184821, 14.063215], [0.001986, 4.677041, 14.627548], [5.267004, 6.228807, 15.461822], [5.266718, 3.922021, 16.311355], [-0.011905, 5.471542, 17.026521], [1.753142, -0.799332, 17.836162], [5.269501, 1.566001, 0.825154], [-0.003534, 3.113085, 1.543315], [-0.002684, 0.805391, 2.376118], [5.267896, 2.37843, 3.224419], [-0.004016, 3.936876, 3.770719], [5.267214, 5.575576, 12.987035], [5.266909, 3.136937, 11.887238], [-0.021525, 4.710596, 11.354737], [-0.008553, 2.34196, 10.498144], [5.267208, 3.969298, 9.661175], [5.267143, 1.590564, 8.925726], [-0.00543, 3.146061, 8.178265], [5.267951, 4.769628, 7.336726], [5.267186, 2.400453, 6.485779], [-0.005425, 3.95821, 5.954368], [-0.005738, 1.55167, 4.856829], [0.076487, 7.006572, 14.065061], [1.752586, 0.761069, 14.663396], [-0.006066, 2.32993, 15.467538], [-0.002729, -0.009684, 16.292195], [1.753469, 1.546866, 17.024153], [3.51122, 3.121536, 17.830568], [-0.003731, 5.492998, 0.837502], [1.751661, 7.047819, 1.552833], [1.753899, 4.734251, 2.378894], [-0.003207, 6.307822, 3.233834], [1.753397, 0.010019, 3.77644], [0.078644, 1.612817, 12.962059], [0.011698, 7.088746, 11.888071], [1.752732, 0.778939, 11.29003], [1.752461, 6.262797, 10.503003], [-0.011701, 0.038871, 9.655737], [-0.006381, 5.521604, 8.918095], [1.753457, 7.073731, 8.184755], [-0.004487, 0.840886, 7.335671], [-0.003631, 6.330928, 6.478204], [1.75424, 0.029968, 5.959478], [1.754424, 5.478617, 4.858187]]}, "relaxed_by_dft_angstrom": {"symbols": ["Co", "Co", "Co", "Co", "Co", "Co", "Co", "Co", "Co", "Co", "Co", "Co", "Co", "Co", "Co", "Co", "Co", "Co", "Co", "Co", "Co", "Co", "Co", "Re", "Co", "Co", "Co", "Co", "Co", "Co", "Co", "Co", "Co", "Co", "Co", "Co", "Co", "Co", "Co", "Co", "Co", "Co", "Co", "Co", "Co", "Co", "Co", "Co", "Co", "Co", "Co", "Co", "Co", "Co", "Co", "Co", "Co", "Co", "Co", "Co", "Co", "Co", "Co", "Co", "Co", "Co", "Co", "Co", "Co", "Co", "Co", "Co", "Co", "Co", "Co", "Co", "Co", "Co", "Co", "Co", "Co", "Co", "Co", "Co", "Co", "Co", "Co", "Co"], "cell": [[7.0276, 0.0, 0.0], [0.0, 7.857096, 0.0], [-1.7569, -0.78571, 17.805987]], "positions": [[1.754067, 3.130305, 14.073118], [3.496237, 4.659836, 14.642433], [1.753591, 6.205587, 15.563961], [1.753474, 3.896427, 16.32184], [3.525455, 5.459896, 17.035648], [5.267365, -0.812207, 17.835763], [1.753035, 1.56237, 0.833722], [3.510249, 3.113109, 1.554486], [3.509537, 0.809338, 2.390503], [1.750192, 2.376637, 3.234461], [3.510289, 3.933564, 3.772012], [1.753987, 5.468523, 12.960582], [1.753265, 3.201025, 11.863681], [3.533713, 4.735657, 11.339189], [3.507149, 2.35829, 10.490409], [1.752545, 3.980945, 9.64124], [1.753088, 1.600934, 8.901136], [3.511802, 3.151857, 8.17134], [1.752629, 4.776179, 7.323841], [1.753618, 2.406502, 6.465512], [3.513857, 3.962153, 5.951615], [3.511604, 1.551688, 4.855938], [3.376212, 6.977673, 14.073961], [5.268401, 0.678773, 14.386958], [3.51398, 2.314541, 15.482935], [3.51787, -0.023232, 16.300339], [5.267484, 1.529127, 17.008256], [-0.005369, 3.114613, 17.837709], [3.510246, 5.490795, 0.833753], [5.266948, 7.040943, 1.558437], [5.265889, 4.732995, 2.386601], [3.509284, 6.307513, 3.245511], [5.267554, 0.008142, 3.772412], [3.41071, 1.647573, 12.9331], [3.522057, 7.120031, 11.900466], [5.266234, 0.808593, 11.366702], [5.266804, 6.289904, 10.48947], [3.515575, 0.043234, 9.649531], [3.509381, 5.526938, 8.913395], [5.266774, 7.07743, 8.171901], [3.510971, 0.844707, 7.331551], [3.510822, 6.33429, 6.472191], [5.268376, 0.032877, 5.952256], [5.268404, 5.478614, 4.855955], [5.266601, 3.175426, 14.070746], [0.01086, 4.659421, 14.643262], [5.267614, 6.201621, 15.454004], [5.267243, 3.912977, 16.318488], [-0.018401, 5.460166, 17.036805], [1.753381, -0.800078, 17.849297], [5.267528, 1.562144, 0.833383], [-0.003521, 3.108084, 1.545728], [-0.002895, 0.800227, 2.380225], [5.27011, 2.376736, 3.232306], [-0.003855, 3.934152, 3.770151], [5.266239, 5.586116, 12.998558], [5.266095, 3.156994, 11.892054], [-0.027782, 4.73574, 11.341245], [-0.001492, 2.358172, 10.491011], [5.267107, 3.972053, 9.654792], [5.266626, 1.598033, 8.919157], [-0.005732, 3.151737, 8.171518], [5.267507, 4.775661, 7.332306], [5.266571, 2.40357, 6.477201], [-0.00753, 3.960774, 5.951131], [-0.00518, 1.552471, 4.85678], [0.131111, 6.976614, 14.074386], [1.753312, 0.761815, 14.677141], [-0.006979, 2.31495, 15.482197], [-0.010611, -0.023343, 16.300797], [1.75331, 1.531335, 17.030248], [3.512271, 3.114398, 17.83798], [-0.003469, 5.485858, 0.844876], [1.753481, 7.04208, 1.560366], [1.75454, 4.732323, 2.385932], [-0.002839, 6.306013, 3.242905], [1.752788, 0.008249, 3.777697], [0.095174, 1.649142, 12.933133], [-0.017008, 7.120443, 11.901646], [1.752877, 0.784792, 11.276389], [1.752491, 6.281393, 10.515104], [-0.009693, 0.042826, 9.650764], [-0.00331, 5.527204, 8.914403], [1.753097, 7.076557, 8.183485], [-0.004787, 0.845556, 7.333854], [-0.00422, 6.334414, 6.47402], [1.75182, 0.031507, 5.958418], [1.752044, 5.47444, 4.856519]]}}, {"cell": "Σ5(210) tilt boundary with one Re", "site": "in place of one Co, 0.1 Å from site 4, 12 neighbours at 2.45–2.59 Å and the next at 3.34, +0.2 µB", "energy_from_the_grain_eV": -0.071, "dft_version": "0.2.0", "k_mesh": [5, 4, 2], "energy_eV": -457314.5861200143, "stress_GPa": [[0.6506, -0.0046, 0.0116], [-0.0046, 2.3446, 0.0395], [0.0116, 0.0395, -0.6925]], "total_site_moment_bohr_magnetons": 169.27, "start_made_by": "relaxation in the learned potential PET-OMat", "start_angstrom": {"symbols": ["Co", "Co", "Re", "Co", "Co", "Co", "Co", "Co", "Co", "Co", "Co", "Co", "Co", "Co", "Co", "Co", "Co", "Co", "Co", "Co", "Co", "Co", "Co", "Co", "Co", "Co", "Co", "Co", "Co", "Co", "Co", "Co", "Co", "Co", "Co", "Co", "Co", "Co", "Co", "Co", "Co", "Co", "Co", "Co", "Co", "Co", "Co", "Co", "Co", "Co", "Co", "Co", "Co", "Co", "Co", "Co", "Co", "Co", "Co", "Co", "Co", "Co", "Co", "Co", "Co", "Co", "Co", "Co", "Co", "Co", "Co", "Co", "Co", "Co", "Co", "Co", "Co", "Co", "Co", "Co", "Co", "Co", "Co", "Co", "Co", "Co", "Co", "Co"], "cell": [[7.0276, 0.0, 0.0], [0.0, 7.857096, 0.0], [-1.7569, -0.78571, 17.805987]], "positions": [[1.75166, 3.187025, 14.064382], [3.554021, 4.683209, 14.582469], [1.752736, 6.268027, 15.428905], [1.753462, 3.920478, 16.31638], [3.528567, 5.477473, 17.044801], [5.266417, -0.78675, 17.837219], [1.752029, 1.571855, 0.835405], [3.509595, 3.122612, 1.549293], [3.510148, 0.816116, 2.386712], [1.75235, 2.386077, 3.236635], [3.50999, 3.941749, 3.774314], [1.75249, 5.538089, 12.938418], [1.753056, 3.122781, 11.881093], [3.508858, 4.686313, 11.353271], [3.513435, 2.321003, 10.50195], [1.753925, 3.947628, 9.659783], [1.753741, 1.575606, 8.918951], [3.509706, 3.129409, 8.180792], [1.7542, 4.755997, 7.336439], [1.753513, 2.391647, 6.481502], [3.511034, 3.947072, 5.957086], [3.511044, 1.551365, 4.862332], [3.574325, 7.089739, 14.02995], [5.2663, 0.783727, 14.662579], [3.496405, 2.337963, 15.469618], [3.526098, 0.027174, 16.297009], [5.266854, 1.574706, 17.032957], [-0.005241, 3.133961, 17.830935], [3.509653, 5.504797, 0.835895], [5.267874, 7.056542, 1.558938], [5.266138, 4.741126, 2.380281], [3.509809, 6.31377, 3.232625], [5.265976, 0.015693, 3.778721], [3.518205, 1.61105, 12.981898], [3.505665, 7.053347, 11.860667], [5.26628, 0.75501, 11.358647], [5.266991, 6.249822, 10.492832], [3.51142, 0.023746, 9.64994], [3.510896, 5.503757, 8.913385], [5.267873, 7.058177, 8.176468], [3.510242, 0.828736, 7.333966], [3.510173, 6.319938, 6.479525], [5.267812, 0.02018, 5.958306], [5.265587, 5.477097, 4.859449], [5.268261, 3.098985, 14.069056], [-0.048526, 4.684835, 14.588092], [5.265601, 6.261685, 15.481334], [5.266363, 3.935732, 16.292709], [-0.022758, 5.47771, 17.044691], [1.753149, -0.788505, 17.848126], [5.267541, 1.571758, 0.835752], [-0.003863, 3.123056, 1.56351], [-0.003859, 0.813782, 2.385797], [5.267179, 2.386421, 3.236427], [-0.003798, 3.94687, 3.777792], [5.268529, 5.515267, 12.967526], [5.267692, 3.133298, 11.882997], [-0.003192, 4.686379, 11.350635], [-0.006745, 2.320314, 10.501898], [5.267015, 3.947732, 9.655073], [5.267375, 1.576296, 8.915791], [-0.002293, 3.129087, 8.181877], [5.267153, 4.755731, 7.335256], [5.267072, 2.39159, 6.482385], [-0.002709, 3.946951, 5.959398], [-0.003364, 1.550998, 4.860589], [-0.068275, 7.089822, 14.030449], [1.753627, 0.801329, 14.566224], [0.009416, 2.336826, 15.470475], [-0.020582, 0.026008, 16.296878], [1.752893, 1.545341, 17.017119], [3.510849, 3.133235, 17.831126], [-0.004071, 5.497037, 0.846223], [1.751606, 7.056629, 1.558215], [1.753561, 4.741231, 2.380513], [-0.004025, 6.314503, 3.2398], [1.754373, 0.015502, 3.777667], [-0.01192, 1.609558, 12.981954], [0.000973, 7.053794, 11.860585], [1.753117, 0.758132, 11.356608], [1.753287, 6.252163, 10.481517], [-0.004047, 0.023717, 9.649763], [-0.003754, 5.503591, 8.912575], [1.753572, 7.060123, 8.174106], [-0.00245, 0.82916, 7.33329], [-0.003355, 6.31944, 6.477127], [1.754286, 0.020717, 5.956506], [1.755636, 5.47678, 4.860025]]}, "relaxed_by_dft_angstrom": {"symbols": ["Co", "Co", "Re", "Co", "Co", "Co", "Co", "Co", "Co", "Co", "Co", "Co", "Co", "Co", "Co", "Co", "Co", "Co", "Co", "Co", "Co", "Co", "Co", "Co", "Co", "Co", "Co", "Co", "Co", "Co", "Co", "Co", "Co", "Co", "Co", "Co", "Co", "Co", "Co", "Co", "Co", "Co", "Co", "Co", "Co", "Co", "Co", "Co", "Co", "Co", "Co", "Co", "Co", "Co", "Co", "Co", "Co", "Co", "Co", "Co", "Co", "Co", "Co", "Co", "Co", "Co", "Co", "Co", "Co", "Co", "Co", "Co", "Co", "Co", "Co", "Co", "Co", "Co", "Co", "Co", "Co", "Co", "Co", "Co", "Co", "Co", "Co", "Co"], "cell": [[7.0276, 0.0, 0.0], [0.0, 7.857096, 0.0], [-1.7569, -0.78571, 17.805987]], "positions": [[1.752576, 3.202581, 14.065127], [3.570865, 4.678118, 14.562706], [1.753556, 6.260215, 15.401737], [1.753613, 3.909535, 16.322767], [3.536569, 5.470955, 17.05017], [5.266754, -0.783373, 17.846389], [1.751638, 1.573732, 0.844391], [3.509934, 3.123754, 1.552122], [3.509973, 0.814779, 2.394115], [1.754359, 2.384468, 3.24469], [3.510652, 3.939856, 3.77939], [1.752099, 5.569097, 12.928952], [1.753437, 3.118069, 11.882284], [3.501221, 4.681716, 11.344554], [3.514136, 2.317081, 10.49519], [1.753531, 3.941358, 9.65945], [1.753295, 1.57238, 8.914518], [3.509807, 3.128086, 8.180099], [1.753833, 4.755928, 7.33691], [1.753665, 2.392179, 6.479889], [3.509621, 3.94787, 5.958841], [3.510862, 1.549578, 4.864265], [3.596211, 7.104916, 14.030071], [5.266854, 0.79331, 14.674294], [3.497201, 2.336911, 15.468591], [3.526912, 0.032563, 16.308546], [5.26685, 1.573859, 17.036458], [-0.006227, 3.135208, 17.835397], [3.509946, 5.503021, 0.839314], [5.268297, 7.057798, 1.560787], [5.265428, 4.740722, 2.389065], [3.510332, 6.31195, 3.239781], [5.268013, 0.011676, 3.781092], [3.517835, 1.61179, 12.982192], [3.494342, 7.056116, 11.857741], [5.266768, 0.751729, 11.360393], [5.267119, 6.251204, 10.49881], [3.512036, 0.018836, 9.643607], [3.513211, 5.502025, 8.911043], [5.267228, 7.056832, 8.175768], [3.510073, 0.828053, 7.331705], [3.509684, 6.31934, 6.475874], [5.266315, 0.020184, 5.95845], [5.267348, 5.475789, 4.862103], [5.267413, 3.095074, 14.060751], [-0.06445, 4.678689, 14.564793], [5.266592, 6.258625, 15.4955], [5.266761, 3.928768, 16.293765], [-0.029972, 5.471075, 17.049457], [1.753256, -0.790156, 17.863325], [5.26843, 1.57397, 0.844391], [-0.003517, 3.123606, 1.565306], [-0.003669, 0.816623, 2.396042], [5.265677, 2.384446, 3.24357], [-0.004587, 3.942028, 3.780447], [5.267612, 5.521508, 12.943901], [5.266824, 3.136559, 11.879301], [0.005136, 4.681612, 11.344628], [-0.00755, 2.317407, 10.49507], [5.266892, 3.947432, 9.651599], [5.267232, 1.572722, 8.911744], [-0.002938, 3.127989, 8.180453], [5.266978, 4.754627, 7.333402], [5.267249, 2.391805, 6.479326], [-0.002479, 3.947621, 5.96068], [-0.004169, 1.551212, 4.86307], [-0.090478, 7.104943, 14.030331], [1.752807, 0.812503, 14.551906], [0.009018, 2.33672, 15.467987], [-0.02079, 0.032316, 16.308926], [1.75326, 1.54329, 17.027921], [3.512519, 3.135328, 17.83612], [-0.003634, 5.499475, 0.849081], [1.751726, 7.05744, 1.559676], [1.754549, 4.740179, 2.389208], [-0.003997, 6.313447, 3.242777], [1.752135, 0.010311, 3.779615], [-0.011495, 1.611068, 12.981201], [0.012243, 7.056265, 11.857622], [1.753317, 0.764056, 11.349374], [1.753239, 6.2474, 10.467293], [-0.005539, 0.019373, 9.644201], [-0.006454, 5.501429, 8.911273], [1.753385, 7.06044, 8.1701], [-0.00325, 0.827431, 7.330887], [-0.00276, 6.319876, 6.476226], [1.75427, 0.022453, 5.955613], [1.753283, 5.474668, 4.860687]]}}, {"cell": "clean Σ5(310) tilt boundary", "dft_version": "0.2.0", "k_mesh": [5, 4, 2], "energy_eV": -492618.604804432, "stress_GPa": [[0.0488, 0.0481, -0.0132], [0.0481, 1.1617, 0.0395], [-0.0132, 0.0395, 0.5342]], "total_site_moment_bohr_magnetons": 187.54, "start_made_by": "relaxation in the learned potential PET-OMat", "start_angstrom": {"symbols": ["Co", "Co", "Co", "Co", "Co", "Co", "Co", "Co", "Co", "Co", "Co", "Co", "Co", "Co", "Co", "Co", "Co", "Co", "Co", "Co", "Co", "Co", "Co", "Co", "Co", "Co", "Co", "Co", "Co", "Co", "Co", "Co", "Co", "Co", "Co", "Co", "Co", "Co", "Co", "Co", "Co", "Co", "Co", "Co", "Co", "Co", "Co", "Co", "Co", "Co", "Co", "Co", "Co", "Co", "Co", "Co", "Co", "Co", "Co", "Co", "Co", "Co", "Co", "Co", "Co", "Co", "Co", "Co", "Co", "Co", "Co", "Co", "Co", "Co", "Co", "Co", "Co", "Co", "Co", "Co", "Co", "Co", "Co", "Co", "Co", "Co", "Co", "Co", "Co", "Co", "Co", "Co", "Co", "Co", "Co", "Co"], "cell": [[3.5138, 5.555806, 0.0], [-7.0276, 5.555806, 0.0], [0.0, 1.111161, 18.178242]], "positions": [[-2.636704, 10.810594, 14.196378], [-0.879789, 6.961, 14.578898], [-2.636742, 8.63243, 15.111154], [-4.393464, 4.709042, 15.663759], [-6.150515, 6.427801, 16.287619], [-0.879741, 8.071929, 16.793511], [-2.636578, 9.732866, 17.362056], [-4.393451, 5.840292, 17.896879], [-2.637217, 6.413641, 0.308053], [-0.88029, 8.076872, 0.842876], [-2.637127, 9.737809, 1.411421], [-0.880153, 5.826131, 1.917313], [-2.637203, 7.544891, 2.541173], [-0.880126, 9.177308, 3.093778], [-6.150879, 5.292933, 3.626034], [-0.880163, 6.999144, 4.008554], [-2.636998, 7.456499, 13.091003], [-0.879883, 9.191153, 13.092301], [-2.636728, 10.813626, 11.986656], [-0.880039, 6.962441, 11.600728], [-2.63668, 8.631593, 11.071899], [-4.393859, 4.705992, 10.527777], [-2.637061, 6.431985, 9.886999], [-0.880114, 8.075699, 9.394376], [-2.636754, 9.734039, 8.810556], [-4.393606, 5.821948, 8.317933], [-2.636809, 7.547941, 7.677155], [-0.880188, 9.178145, 7.133033], [-6.150629, 5.291491, 6.604204], [-0.88014, 6.996112, 6.218275], [-2.636985, 8.618585, 5.112631], [-4.39367, 4.797433, 5.113929], [0.877096, 5.254789, 14.196378], [-4.393589, 6.961, 14.578898], [0.877058, 3.076624, 15.111154], [-4.393464, 10.264847, 15.663759], [0.877085, 6.427801, 16.287619], [-4.393541, 8.071929, 16.793511], [0.877222, 4.177061, 17.362056], [2.634149, 5.840292, 17.896879], [-6.151017, 6.413641, 0.308053], [-4.39409, 8.076872, 0.842876], [0.876673, 4.182003, 1.411421], [-4.393953, 5.826131, 1.917313], [0.876597, 1.989085, 2.541173], [-4.393926, 9.177308, 3.093778], [0.876721, 5.292933, 3.626034], [-4.393963, 6.999144, 4.008554], [-6.150798, 7.456499, 13.091003], [-4.393683, 9.191153, 13.092301], [0.877072, 5.257821, 11.986656], [-4.393839, 6.962441, 11.600728], [0.87712, 3.075787, 11.071899], [-4.393859, 10.261798, 10.527777], [-6.150861, 6.431985, 9.886999], [-4.393914, 8.075699, 9.394376], [0.877046, 4.178233, 8.810556], [2.633994, 5.821948, 8.317933], [0.876991, 1.992135, 7.677155], [-4.393988, 9.178145, 7.133033], [0.876971, 5.291491, 6.604204], [-4.39394, 6.996112, 6.218275], [0.876815, 3.062779, 5.112631], [2.63393, 4.797433, 5.113929], [-2.636704, 5.254789, 14.196378], [2.634011, 6.961, 14.578898], [-2.636742, 3.076624, 15.111154], [-0.879664, 4.709042, 15.663759], [-2.636715, 6.427801, 16.287619], [-0.879741, 2.516124, 16.793511], [-2.636578, 4.177061, 17.362056], [-0.879651, 5.840292, 17.896879], [0.876583, 6.413641, 0.308053], [-0.88029, 2.521066, 0.842876], [-2.637127, 4.182003, 1.411421], [2.633647, 5.826131, 1.917313], [0.876597, 7.544891, 2.541173], [-0.880126, 3.621503, 3.093778], [-2.637079, 5.292933, 3.626034], [-0.880163, 1.443338, 4.008554], [0.876802, 7.456499, 13.091003], [-0.879883, 3.635347, 13.092301], [-2.636728, 5.257821, 11.986656], [2.633761, 6.962441, 11.600728], [-2.63668, 3.075787, 11.071899], [-0.880059, 4.705992, 10.527777], [0.876739, 6.431985, 9.886999], [-0.880114, 2.519893, 9.394376], [-2.636754, 4.178233, 8.810556], [-0.879806, 5.821948, 8.317933], [0.876991, 7.547941, 7.677155], [-0.880188, 3.62234, 7.133033], [-2.636829, 5.291491, 6.604204], [-0.88014, 1.440306, 6.218275], [-2.636985, 3.062779, 5.112631], [-0.87987, 4.797433, 5.113929]]}, "relaxed_by_dft_angstrom": {"symbols": ["Co", "Co", "Co", "Co", "Co", "Co", "Co", "Co", "Co", "Co", "Co", "Co", "Co", "Co", "Co", "Co", "Co", "Co", "Co", "Co", "Co", "Co", "Co", "Co", "Co", "Co", "Co", "Co", "Co", "Co", "Co", "Co", "Co", "Co", "Co", "Co", "Co", "Co", "Co", "Co", "Co", "Co", "Co", "Co", "Co", "Co", "Co", "Co", "Co", "Co", "Co", "Co", "Co", "Co", "Co", "Co", "Co", "Co", "Co", "Co", "Co", "Co", "Co", "Co", "Co", "Co", "Co", "Co", "Co", "Co", "Co", "Co", "Co", "Co", "Co", "Co", "Co", "Co", "Co", "Co", "Co", "Co", "Co", "Co", "Co", "Co", "Co", "Co", "Co", "Co", "Co", "Co", "Co", "Co", "Co", "Co"], "cell": [[3.5138, 5.555806, 0.0], [-7.0276, 5.555806, 0.0], [0.0, 1.111161, 18.178242]], "positions": [[-2.636446, 10.809522, 14.195969], [-0.879503, 6.940236, 14.581838], [-2.636291, 8.62345, 15.123669], [-4.393398, 4.700156, 15.673595], [-6.150312, 6.422511, 16.290955], [-0.879608, 8.066246, 16.784538], [-2.636683, 9.733011, 17.356532], [-4.393758, 5.841734, 17.901857], [-2.63691, 6.412199, 0.303075], [-0.880185, 8.076727, 0.8484], [-2.63726, 9.743492, 1.420394], [-0.880355, 5.831422, 1.913977], [-2.63727, 7.553777, 2.531337], [-0.880577, 9.186288, 3.081263], [-6.151165, 5.313697, 3.623094], [-0.880422, 7.000217, 4.008963], [-2.636435, 7.434305, 13.09108], [-0.879287, 9.23445, 13.08801], [-2.636367, 10.818494, 11.985196], [-0.879501, 6.948737, 11.59576], [-2.636293, 8.628003, 11.05985], [-4.393476, 4.69969, 10.51775], [-2.636699, 6.430099, 9.886192], [-0.87992, 8.073597, 9.393431], [-2.636948, 9.736141, 8.811501], [-4.393969, 5.823833, 8.31874], [-2.637192, 7.554242, 7.687182], [-0.880575, 9.181736, 7.145081], [-6.151167, 5.305195, 6.609172], [-0.8805, 6.991244, 6.219736], [-2.637581, 8.575288, 5.116922], [-4.394232, 4.819628, 5.113852], [0.877354, 5.253716, 14.195969], [-4.393303, 6.940236, 14.581838], [0.877509, 3.067644, 15.123669], [-4.393398, 10.255962, 15.673595], [0.877288, 6.422511, 16.290955], [-4.393408, 8.066246, 16.784538], [0.877117, 4.177205, 17.356532], [2.633842, 5.841734, 17.901857], [-6.15071, 6.412199, 0.303075], [-4.393985, 8.076727, 0.8484], [0.87654, 4.187686, 1.420394], [-4.394155, 5.831422, 1.913977], [0.87653, 1.997971, 2.531337], [-4.394377, 9.186288, 3.081263], [0.876435, 5.313697, 3.623094], [-4.394222, 7.000217, 4.008963], [-6.150235, 7.434305, 13.09108], [-4.393087, 9.23445, 13.08801], [0.877433, 5.262688, 11.985196], [-4.393301, 6.948737, 11.59576], [0.877507, 3.072197, 11.05985], [-4.393476, 10.255496, 10.51775], [-6.150499, 6.430099, 9.886192], [-4.39372, 8.073597, 9.393431], [0.876852, 4.180335, 8.811501], [2.633631, 5.823833, 8.31874], [0.876608, 1.998436, 7.687182], [-4.394375, 9.181736, 7.145081], [0.876433, 5.305195, 6.609172], [-4.3943, 6.991244, 6.219736], [0.876219, 3.019482, 5.116922], [2.633368, 4.819628, 5.113852], [-2.636446, 5.253716, 14.195969], [2.634297, 6.940236, 14.581838], [-2.636291, 3.067644, 15.123669], [-0.879598, 4.700156, 15.673595], [-2.636512, 6.422511, 16.290955], [-0.879608, 2.51044, 16.784538], [-2.636683, 4.177205, 17.356532], [-0.879958, 5.841734, 17.901857], [0.87689, 6.412199, 0.303075], [-0.880185, 2.520921, 0.8484], [-2.63726, 4.187686, 1.420394], [2.633445, 5.831422, 1.913977], [0.87653, 7.553777, 2.531337], [-0.880577, 3.630482, 3.081263], [-2.637365, 5.313697, 3.623094], [-0.880422, 1.444411, 4.008963], [0.877365, 7.434305, 13.09108], [-0.879287, 3.678644, 13.08801], [-2.636367, 5.262688, 11.985196], [2.634299, 6.948737, 11.59576], [-2.636293, 3.072197, 11.05985], [-0.879676, 4.69969, 10.51775], [0.877101, 6.430099, 9.886192], [-0.87992, 2.517791, 9.393431], [-2.636948, 4.180335, 8.811501], [-0.880169, 5.823833, 8.31874], [0.876608, 7.554242, 7.687182], [-0.880575, 3.62593, 7.145081], [-2.637367, 5.305195, 6.609172], [-0.8805, 1.435438, 6.219736], [-2.637581, 3.019482, 5.116922], [-0.880432, 4.819628, 5.113852]]}}, {"cell": "Σ5(310) tilt boundary with one Re", "site": "in place of one Co, 0.0 Å from site 2, 14 neighbours at 2.54–2.77 Å and the next at 3.51, +0.6 µB", "energy_from_the_grain_eV": -0.618, "dft_version": "0.2.0", "k_mesh": [5, 4, 2], "energy_eV": -498367.318665385, "stress_GPa": [[-0.3927, 0.0293, 0.0085], [0.0293, 0.6445, -0.0168], [0.0085, -0.0168, 0.0378]], "total_site_moment_bohr_magnetons": 185.77, "start_made_by": "relaxation in the learned potential PET-OMat", "start_angstrom": {"symbols": ["Co", "Co", "Co", "Co", "Co", "Co", "Co", "Co", "Co", "Co", "Co", "Co", "Co", "Co", "Co", "Co", "Co", "Co", "Co", "Co", "Co", "Co", "Co", "Co", "Co", "Co", "Co", "Co", "Co", "Co", "Co", "Co", "Co", "Co", "Co", "Co", "Co", "Co", "Co", "Co", "Co", "Co", "Co", "Co", "Co", "Co", "Co", "Co", "Co", "Co", "Co", "Co", "Co", "Co", "Co", "Co", "Co", "Co", "Co", "Co", "Co", "Co", "Co", "Co", "Co", "Co", "Co", "Co", "Co", "Co", "Co", "Co", "Co", "Co", "Co", "Co", "Co", "Co", "Co", "Co", "Co", "Re", "Co", "Co", "Co", "Co", "Co", "Co", "Co", "Co", "Co", "Co", "Co", "Co", "Co", "Co"], "cell": [[3.5138, 5.555806, 0.0], [-7.0276, 5.555806, 0.0], [0.0, 1.111161, 18.178242]], "positions": [[-2.633569, 10.809041, 14.203331], [-0.886719, 6.933248, 14.58861], [-2.633463, 8.623387, 15.135856], [-4.395324, 4.70327, 15.691667], [-6.14869, 6.425569, 16.299924], [-0.878714, 8.065707, 16.791419], [-2.635791, 9.734707, 17.368681], [-4.393614, 5.844861, 17.914256], [-2.635753, 6.415724, 0.313578], [-0.879003, 8.079684, 0.855858], [-2.636659, 9.747771, 1.42774], [-0.87869, 5.834877, 1.920114], [-2.635941, 7.558949, 2.537477], [-0.879146, 9.1913, 3.086884], [-6.150742, 5.319208, 3.628504], [-0.879032, 7.005204, 4.01387], [-2.647973, 7.440695, 13.095548], [-0.877847, 9.227268, 13.09344], [-2.632541, 10.81856, 11.988697], [-0.886183, 6.943658, 11.597381], [-2.632659, 8.629256, 11.05753], [-4.395099, 4.704882, 10.50962], [-2.635226, 6.431476, 9.879137], [-0.878565, 8.075813, 9.396452], [-2.634707, 9.740931, 8.809761], [-4.393321, 5.829239, 8.315988], [-2.635597, 7.56086, 7.685303], [-0.877567, 9.186947, 7.147429], [-6.151336, 5.311722, 6.610504], [-0.876025, 6.996435, 6.224029], [-2.636427, 8.580627, 5.121048], [-4.393439, 4.82577, 5.117592], [0.894266, 5.266664, 14.205151], [-4.39276, 6.945379, 14.607255], [0.88726, 3.072098, 15.133218], [-4.387765, 10.261474, 15.688634], [0.876563, 6.424251, 16.29759], [-4.392613, 8.070439, 16.796062], [0.876571, 4.181035, 17.363021], [2.634481, 5.846006, 17.90991], [-6.150477, 6.41683, 0.310191], [-4.394029, 8.081309, 0.857351], [0.877744, 4.191518, 1.426829], [-4.394257, 5.836152, 1.9217], [0.87666, 2.003048, 2.537724], [-4.393332, 9.191532, 3.086775], [0.876238, 5.318701, 3.627172], [-4.392928, 7.005941, 4.013253], [-6.119272, 7.413231, 13.095053], [-4.39513, 9.241803, 13.094466], [0.896293, 5.276392, 11.985194], [-4.392672, 6.955966, 11.578681], [0.88804, 3.078445, 11.060471], [-4.386567, 10.262748, 10.512847], [-6.148081, 6.436026, 9.88776], [-4.392163, 8.081116, 9.391388], [0.877066, 4.187357, 8.816685], [2.634936, 5.830756, 8.321518], [0.876915, 2.005816, 7.690799], [-4.393823, 9.188665, 7.146558], [0.877435, 5.311024, 6.61205], [-4.394622, 6.998174, 6.222567], [0.877152, 3.024519, 5.119581], [2.633091, 4.826148, 5.116765], [-2.654102, 5.267818, 14.203906], [2.641829, 6.942131, 14.59686], [-2.645962, 3.06923, 15.131061], [-0.881113, 4.704627, 15.675091], [-2.635621, 6.420972, 16.307411], [-0.879053, 2.513906, 16.787744], [-2.635951, 4.178667, 17.36346], [-0.879305, 5.842389, 17.909103], [0.877854, 6.415155, 0.30958], [-0.879775, 2.524698, 0.854618], [-2.636283, 4.191411, 1.427052], [2.634245, 5.835755, 1.920844], [0.87716, 7.558099, 2.536382], [-0.879896, 3.635479, 3.085742], [-2.636459, 5.319119, 3.627772], [-0.880092, 1.4501, 4.013765], [0.860206, 7.413375, 13.095374], [-0.876837, 3.673022, 13.091543], [-2.653172, 5.27827, 11.986019], [2.641964, 6.952748, 11.589735], [-2.645932, 3.075435, 11.062726], [-0.88035, 4.706483, 10.527055], [0.876666, 6.434522, 9.890087], [-0.878818, 2.52508, 9.400711], [-2.635035, 4.185314, 8.815651], [-0.878574, 5.826769, 8.321002], [0.878952, 7.560206, 7.69157], [-0.879257, 3.632204, 7.149241], [-2.636372, 5.311674, 6.610606], [-0.879107, 1.441408, 6.223736], [-2.636275, 3.0247, 5.120775], [-0.87941, 4.824837, 5.117837]]}, "relaxed_by_dft_angstrom": {"symbols": ["Co", "Co", "Co", "Co", "Co", "Co", "Co", "Co", "Co", "Co", "Co", "Co", "Co", "Co", "Co", "Co", "Co", "Co", "Co", "Co", "Co", "Co", "Co", "Co", "Co", "Co", "Co", "Co", "Co", "Co", "Co", "Co", "Co", "Co", "Co", "Co", "Co", "Co", "Co", "Co", "Co", "Co", "Co", "Co", "Co", "Co", "Co", "Co", "Co", "Co", "Co", "Co", "Co", "Co", "Co", "Co", "Co", "Co", "Co", "Co", "Co", "Co", "Co", "Co", "Co", "Co", "Co", "Co", "Co", "Co", "Co", "Co", "Co", "Co", "Co", "Co", "Co", "Co", "Co", "Co", "Co", "Re", "Co", "Co", "Co", "Co", "Co", "Co", "Co", "Co", "Co", "Co", "Co", "Co", "Co", "Co"], "cell": [[3.5138, 5.555806, 0.0], [-7.0276, 5.555806, 0.0], [0.0, 1.111161, 18.178242]], "positions": [[-2.625076, 10.804977, 14.203755], [-0.890311, 6.936418, 14.585469], [-2.633261, 8.624183, 15.142972], [-4.397803, 4.702535, 15.700989], [-6.147015, 6.42469, 16.30428], [-0.880552, 8.065907, 16.79784], [-2.63506, 9.734999, 17.374675], [-4.392199, 5.844135, 17.916123], [-2.634627, 6.415354, 0.317843], [-0.877919, 8.079938, 0.857897], [-2.636418, 9.748267, 1.430103], [-0.877345, 5.833512, 1.922373], [-2.634224, 7.558081, 2.538444], [-0.879106, 9.191422, 3.088741], [-6.149747, 5.318586, 3.631473], [-0.878596, 7.005347, 4.014018], [-2.656545, 7.447002, 13.095229], [-0.873559, 9.227566, 13.093028], [-2.626322, 10.81317, 11.987061], [-0.889538, 6.944065, 11.602719], [-2.633553, 8.628544, 11.049238], [-4.39792, 4.701025, 10.500661], [-2.636926, 6.433869, 9.876498], [-0.881059, 8.073262, 9.390928], [-2.635443, 9.739524, 8.801519], [-4.392265, 5.828134, 8.313551], [-2.634599, 7.558651, 7.678734], [-0.877535, 9.186695, 7.144666], [-6.15162, 5.311578, 6.607291], [-0.873677, 6.996946, 6.221957], [-2.635708, 8.581371, 5.119541], [-4.391725, 4.827677, 5.117885], [0.90747, 5.268163, 14.209349], [-4.394332, 6.953988, 14.616498], [0.892483, 3.074271, 15.13751], [-4.381004, 10.264281, 15.697984], [0.876767, 6.427435, 16.299464], [-4.391084, 8.070524, 16.807682], [0.875225, 4.180692, 17.362162], [2.634356, 5.846274, 17.912183], [-6.151355, 6.416889, 0.313341], [-4.393765, 8.081444, 0.860095], [0.877246, 4.189743, 1.42694], [-4.394638, 5.835022, 1.924518], [0.876409, 2.002343, 2.541202], [-4.393254, 9.192073, 3.087076], [0.875971, 5.315473, 3.625415], [-4.390962, 7.008067, 4.011716], [-6.115066, 7.414006, 13.096183], [-4.3988, 9.241465, 13.093252], [0.906063, 5.274656, 11.98297], [-4.394552, 6.960772, 11.570969], [0.891111, 3.077457, 11.056032], [-4.38225, 10.261793, 10.503499], [-6.148395, 6.432204, 9.883002], [-4.391468, 8.076837, 9.380404], [0.875168, 4.184292, 8.816371], [2.63343, 5.828776, 8.317423], [0.874997, 2.005021, 7.685728], [-4.393461, 9.187419, 7.142334], [0.877855, 5.308046, 6.614467], [-4.396886, 6.997638, 6.219221], [0.876062, 3.024385, 5.115094], [2.631493, 4.827716, 5.116287], [-2.673916, 5.27695, 14.205404], [2.648827, 6.941863, 14.595721], [-2.651416, 3.068013, 15.133652], [-0.884512, 4.707724, 15.667944], [-2.636778, 6.426064, 16.310774], [-0.878456, 2.515437, 16.789427], [-2.63317, 4.177497, 17.365065], [-0.879016, 5.841684, 17.908686], [0.878142, 6.414037, 0.311176], [-0.879461, 2.524009, 0.857597], [-2.63588, 4.192348, 1.427396], [2.633915, 5.835391, 1.921152], [0.876371, 7.557652, 2.537581], [-0.88031, 3.63432, 3.087409], [-2.635059, 5.317308, 3.630088], [-0.882406, 1.449225, 4.012041], [0.866403, 7.412261, 13.096824], [-0.876655, 3.680607, 13.094878], [-2.672753, 5.283879, 11.986078], [2.647667, 6.947143, 11.59443], [-2.651043, 3.071456, 11.059919], [-0.884822, 4.708266, 10.530251], [0.877021, 6.434441, 9.888579], [-0.878863, 2.523277, 9.398811], [-2.634536, 4.182924, 8.814016], [-0.878942, 5.825413, 8.320603], [0.878466, 7.558481, 7.689673], [-0.881175, 3.631674, 7.146748], [-2.634983, 5.312762, 6.611627], [-0.881777, 1.441817, 6.220687], [-2.635723, 3.025741, 5.119184], [-0.877759, 4.826549, 5.118215]]}}, {"cell": "Σ5(310) tilt boundary with one Re", "site": "in place of one Co, 0.0 Å from site 7, with like sites only 2.49 Å apart, 12 neighbours at 2.50–2.57 Å and the next at 3.36, +0.3 µB", "energy_from_the_grain_eV": -0.154, "dft_version": "0.2.0", "k_mesh": [5, 4, 2], "energy_eV": -498366.84666838066, "stress_GPa": [[-0.8602, 0.0218, -0.0051], [0.0218, 0.2365, -0.111], [-0.0051, -0.111, -0.356]], "total_site_moment_bohr_magnetons": 185.25, "start_made_by": "relaxation in the learned potential PET-OMat", "start_angstrom": {"symbols": ["Co", "Co", "Co", "Co", "Co", "Co", "Co", "Co", "Co", "Co", "Co", "Co", "Co", "Co", "Co", "Co", "Co", "Co", "Co", "Co", "Co", "Co", "Co", "Co", "Re", "Co", "Co", "Co", "Co", "Co", "Co", "Co", "Co", "Co", "Co", "Co", "Co", "Co", "Co", "Co", "Co", "Co", "Co", "Co", "Co", "Co", "Co", "Co", "Co", "Co", "Co", "Co", "Co", "Co", "Co", "Co", "Co", "Co", "Co", "Co", "Co", "Co", "Co", "Co", "Co", "Co", "Co", "Co", "Co", "Co", "Co", "Co", "Co", "Co", "Co", "Co", "Co", "Co", "Co", "Co", "Co", "Co", "Co", "Co", "Co", "Co", "Co", "Co", "Co", "Co", "Co", "Co", "Co", "Co", "Co", "Co"], "cell": [[3.5138, 5.555806, 0.0], [-7.0276, 5.555806, 0.0], [0.0, 1.111161, 18.178242]], "positions": [[-2.635473, 10.812039, 14.204345], [-0.876344, 6.940384, 14.593838], [-2.635681, 8.628686, 15.136729], [-4.395425, 4.701072, 15.683862], [-6.150195, 6.423521, 16.298626], [-0.879515, 8.066622, 16.792525], [-2.636803, 9.734303, 17.365611], [-4.393629, 5.843116, 17.907576], [-2.63713, 6.413399, 0.308317], [-0.880011, 8.078481, 0.852446], [-2.636679, 9.745432, 1.424345], [-0.87994, 5.834197, 1.913455], [-2.637049, 7.557356, 2.532813], [-0.878409, 9.187216, 3.079379], [-6.152544, 5.313931, 3.625171], [-0.880208, 7.002065, 4.006998], [-2.633343, 7.43238, 13.117493], [-0.8785, 9.243095, 13.091768], [-2.633372, 10.826052, 11.995965], [-0.876075, 6.967846, 11.606397], [-2.631028, 8.630673, 11.09633], [-4.368837, 4.720206, 10.547002], [-2.630773, 6.444513, 9.894139], [-0.854756, 8.067068, 9.410394], [-2.635766, 9.745307, 8.802763], [-4.370104, 5.857042, 8.314142], [-2.622721, 7.531941, 7.667991], [-0.854794, 9.181764, 7.118739], [-6.154574, 5.334887, 6.564162], [-0.866067, 6.985712, 6.214008], [-2.637824, 8.57962, 5.110677], [-4.385292, 4.823197, 5.102454], [0.880029, 5.257351, 14.213988], [-4.39582, 6.941045, 14.590841], [0.879469, 3.06966, 15.131226], [-4.390176, 10.257045, 15.682924], [0.879776, 6.424398, 16.302148], [-4.392929, 8.066871, 16.791112], [0.878699, 4.178098, 17.362519], [2.635116, 5.843027, 17.908176], [-6.149531, 6.413235, 0.30801], [-4.393413, 8.077683, 0.852777], [0.877575, 4.188761, 1.420835], [-4.393793, 5.831958, 1.91755], [0.877098, 1.999004, 2.530591], [-4.395255, 9.188606, 3.080304], [0.872868, 5.317891, 3.616464], [-4.394552, 7.003364, 4.00533], [-6.148803, 7.439726, 13.099166], [-4.390156, 9.239468, 13.092809], [0.854377, 5.274537, 12.010759], [-4.387492, 6.959721, 11.609473], [0.873242, 3.088586, 11.078103], [-4.414509, 10.266775, 10.552199], [-6.1617, 6.457954, 9.909483], [-4.409572, 8.063473, 9.412791], [0.880832, 4.178219, 8.815083], [2.604107, 5.850809, 8.31497], [0.872065, 1.992435, 7.687763], [-4.416183, 9.173283, 7.123894], [0.872582, 5.304772, 6.612177], [-4.389141, 6.990108, 6.212996], [0.876694, 3.012368, 5.11522], [2.620111, 4.823529, 5.106221], [-2.637119, 5.251013, 14.211812], [2.635401, 6.941461, 14.588291], [-2.635557, 3.06853, 15.13715], [-0.878511, 4.701304, 15.684328], [-2.636632, 6.424176, 16.298738], [-0.87765, 2.511142, 16.790978], [-2.636831, 4.17885, 17.363772], [-0.879708, 5.842788, 17.907146], [0.878383, 6.414461, 0.308468], [-0.879356, 2.522167, 0.850862], [-2.636172, 4.189006, 1.421661], [2.634887, 5.832823, 1.916219], [0.877532, 7.556073, 2.531827], [-0.87895, 3.632079, 3.077778], [-2.631694, 5.316832, 3.619004], [-0.877633, 1.447072, 4.006512], [0.874974, 7.446259, 13.104777], [-0.878367, 3.680948, 13.106594], [-2.610145, 5.279355, 12.004701], [2.627392, 6.952857, 11.615641], [-2.632533, 3.086595, 11.072219], [-0.878522, 4.712354, 10.516832], [0.885464, 6.428964, 9.905439], [-0.885417, 2.526779, 9.405986], [-2.639258, 4.195102, 8.810033], [-0.872505, 5.829687, 8.322417], [0.871126, 7.561531, 7.696023], [-0.880124, 3.624566, 7.149435], [-2.629103, 5.304162, 6.598234], [-0.894868, 1.441698, 6.215954], [-2.634935, 3.01975, 5.107655], [-0.875355, 4.815558, 5.110665]]}, "relaxed_by_dft_angstrom": {"symbols": ["Co", "Co", "Co", "Co", "Co", "Co", "Co", "Co", "Co", "Co", "Co", "Co", "Co", "Co", "Co", "Co", "Co", "Co", "Co", "Co", "Co", "Co", "Co", "Co", "Re", "Co", "Co", "Co", "Co", "Co", "Co", "Co", "Co", "Co", "Co", "Co", "Co", "Co", "Co", "Co", "Co", "Co", "Co", "Co", "Co", "Co", "Co", "Co", "Co", "Co", "Co", "Co", "Co", "Co", "Co", "Co", "Co", "Co", "Co", "Co", "Co", "Co", "Co", "Co", "Co", "Co", "Co", "Co", "Co", "Co", "Co", "Co", "Co", "Co", "Co", "Co", "Co", "Co", "Co", "Co", "Co", "Co", "Co", "Co", "Co", "Co", "Co", "Co", "Co", "Co", "Co", "Co", "Co", "Co", "Co", "Co"], "cell": [[3.5138, 5.555806, 0.0], [-7.0276, 5.555806, 0.0], [0.0, 1.111161, 18.178242]], "positions": [[-2.637179, 10.809901, 14.202321], [-0.874418, 6.938782, 14.598372], [-2.635281, 8.627413, 15.137772], [-4.397107, 4.701597, 15.684169], [-6.148983, 6.422112, 16.298725], [-0.880231, 8.066921, 16.795579], [-2.636373, 9.733288, 17.366253], [-4.393856, 5.842691, 17.908192], [-2.637883, 6.412892, 0.307736], [-0.878641, 8.079694, 0.850566], [-2.636612, 9.746101, 1.424672], [-0.879612, 5.833921, 1.909856], [-2.634526, 7.554945, 2.525281], [-0.881172, 9.186516, 3.078881], [-6.152144, 5.318682, 3.628093], [-0.882361, 7.000906, 4.00577], [-2.627674, 7.433056, 13.126362], [-0.874739, 9.243331, 13.102447], [-2.634645, 10.822471, 11.988166], [-0.875297, 6.976025, 11.602454], [-2.630382, 8.629271, 11.113955], [-4.350984, 4.726493, 10.561174], [-2.631106, 6.457602, 9.897976], [-0.834673, 8.05966, 9.408269], [-2.636406, 9.746544, 8.803533], [-4.363005, 5.866429, 8.309524], [-2.6187, 7.516618, 7.667594], [-0.845809, 9.184537, 7.100948], [-6.157258, 5.347791, 6.538194], [-0.861552, 6.98833, 6.21427], [-2.63156, 8.57804, 5.098684], [-4.378465, 4.827551, 5.098949], [0.884181, 5.252987, 14.218622], [-4.396051, 6.942289, 14.588799], [0.878921, 3.06624, 15.135306], [-4.387332, 10.256257, 15.685228], [0.879823, 6.424278, 16.303351], [-4.39249, 8.066236, 16.791576], [0.878996, 4.177498, 17.359782], [2.635818, 5.842106, 17.908355], [-6.148498, 6.413008, 0.307414], [-4.394407, 8.076671, 0.851516], [0.877503, 4.187211, 1.417711], [-4.394369, 5.830256, 1.917822], [0.876981, 1.998079, 2.528982], [-4.392237, 9.187109, 3.075192], [0.870417, 5.314575, 3.611054], [-4.389485, 7.007006, 3.999744], [-6.15332, 7.431852, 13.105432], [-4.397035, 9.237779, 13.099914], [0.84219, 5.278018, 12.018322], [-4.38617, 6.966797, 11.612496], [0.867657, 3.085344, 11.090353], [-4.432534, 10.262021, 10.56774], [-6.165199, 6.472368, 9.91778], [-4.425175, 8.053591, 9.410484], [0.884542, 4.177504, 8.821564], [2.59451, 5.862882, 8.310429], [0.869568, 1.995302, 7.689616], [-4.425774, 9.173324, 7.106946], [0.875046, 5.300024, 6.609352], [-4.383013, 6.993941, 6.210243], [0.869946, 3.006096, 5.110647], [2.612082, 4.820933, 5.099911], [-2.639353, 5.250835, 14.214902], [2.634644, 6.943249, 14.597386], [-2.636442, 3.066772, 15.138996], [-0.879018, 4.699789, 15.680536], [-2.638291, 6.423987, 16.300753], [-0.877825, 2.511337, 16.794293], [-2.63628, 4.177097, 17.361572], [-0.87926, 5.841947, 17.905241], [0.877786, 6.413585, 0.308587], [-0.878924, 2.522327, 0.849548], [-2.636462, 4.188849, 1.417756], [2.634792, 5.832578, 1.913754], [0.875019, 7.55599, 2.528168], [-0.879985, 3.629322, 3.074198], [-2.628405, 5.31295, 3.616323], [-0.881548, 1.445979, 3.998729], [0.874134, 7.441679, 13.11072], [-0.87929, 3.67446, 13.114951], [-2.600191, 5.281809, 12.010935], [2.625307, 6.948279, 11.618152], [-2.628489, 3.088529, 11.083206], [-0.880434, 4.712642, 10.518776], [0.888597, 6.430432, 9.906903], [-0.886928, 2.529665, 9.406089], [-2.641515, 4.196537, 8.817443], [-0.869892, 5.829212, 8.322523], [0.871176, 7.564892, 7.698744], [-0.879848, 3.62675, 7.146477], [-2.627239, 5.303677, 6.596389], [-0.904584, 1.443109, 6.208674], [-2.634063, 3.018889, 5.099654], [-0.872679, 4.815975, 5.108709]]}}, {"cell": "Σ5(310) tilt boundary with one Re", "site": "in place of one Co, 0.1 Å from site 4, 12 neighbours at 2.42–2.74 Å and the next at 3.37, +0.2 µB", "energy_from_the_grain_eV": -0.148, "dft_version": "0.2.0", "k_mesh": [5, 4, 2], "energy_eV": -498366.8410308058, "stress_GPa": [[-0.891, 0.0477, -0.0248], [0.0477, 0.3926, 0.0674], [-0.0248, 0.0674, -0.3439]], "total_site_moment_bohr_magnetons": 185.01, "start_made_by": "relaxation in the learned potential PET-OMat", "start_angstrom": {"symbols": ["Co", "Co", "Co", "Co", "Co", "Co", "Co", "Co", "Co", "Co", "Co", "Co", "Co", "Co", "Co", "Co", "Co", "Co", "Co", "Co", "Co", "Co", "Co", "Co", "Co", "Co", "Co", "Co", "Co", "Co", "Co", "Co", "Co", "Co", "Co", "Re", "Co", "Co", "Co", "Co", "Co", "Co", "Co", "Co", "Co", "Co", "Co", "Co", "Co", "Co", "Co", "Co", "Co", "Co", "Co", "Co", "Co", "Co", "Co", "Co", "Co", "Co", "Co", "Co", "Co", "Co", "Co", "Co", "Co", "Co", "Co", "Co", "Co", "Co", "Co", "Co", "Co", "Co", "Co", "Co", "Co", "Co", "Co", "Co", "Co", "Co", "Co", "Co", "Co", "Co", "Co", "Co", "Co", "Co", "Co", "Co"], "cell": [[3.5138, 5.555806, 0.0], [-7.0276, 5.555806, 0.0], [0.0, 1.111161, 18.178242]], "positions": [[-2.556944, 10.841363, 14.16704], [-0.879618, 6.938476, 14.587231], [-2.579176, 8.629183, 15.123139], [-4.380096, 4.722076, 15.70308], [-6.136662, 6.441215, 16.300993], [-0.876639, 8.071065, 16.803053], [-2.617412, 9.728154, 17.392076], [-4.387983, 5.836458, 17.925473], [-2.629391, 6.410273, 0.320925], [-0.869432, 8.073516, 0.872641], [-2.636743, 9.743535, 1.433005], [-0.876579, 5.828768, 1.931814], [-2.636067, 7.556822, 2.542089], [-0.878267, 9.189738, 3.093557], [-6.149442, 5.315084, 3.632018], [-0.881994, 7.004048, 4.018513], [-2.635507, 7.439243, 13.089099], [-0.88027, 9.235889, 13.081075], [-2.6382, 10.823655, 11.970002], [-0.883651, 6.949486, 11.589812], [-2.633799, 8.633185, 11.057927], [-4.391207, 4.706372, 10.516151], [-2.635911, 6.432907, 9.885854], [-0.880029, 8.079469, 9.392598], [-2.634654, 9.743008, 8.811631], [-4.392693, 5.829521, 8.319299], [-2.636034, 7.560614, 7.68987], [-0.879617, 9.186962, 7.147782], [-6.150328, 5.312676, 6.611657], [-0.879378, 6.996133, 6.226139], [-2.63629, 8.579074, 5.122822], [-4.393829, 4.825051, 5.121175], [0.809275, 5.266521, 14.163553], [-4.380639, 6.985412, 14.608299], [0.833658, 3.061452, 15.120292], [-4.389199, 10.25622, 15.642223], [0.855202, 6.429192, 16.296992], [-4.382789, 8.049377, 16.817944], [0.857038, 4.162472, 17.385464], [2.629981, 5.840427, 17.920175], [-6.155305, 6.40321, 0.314378], [-4.394167, 8.076065, 0.860964], [0.875191, 4.184505, 1.431319], [-4.392834, 5.832958, 1.924929], [0.876522, 1.998408, 2.539946], [-4.394784, 9.187709, 3.090454], [0.876358, 5.315147, 3.635859], [-4.394089, 7.003057, 4.015793], [-6.138942, 7.445399, 13.083398], [-4.38918, 9.251623, 13.083873], [0.883354, 5.267066, 11.967917], [-4.388436, 6.953304, 11.594377], [0.880505, 3.078249, 11.055061], [-4.391244, 10.260799, 10.509899], [-6.148947, 6.438643, 9.883729], [-4.390651, 8.079067, 9.393471], [0.878157, 4.187006, 8.810905], [2.635261, 5.830331, 8.319249], [0.879006, 2.006523, 7.687672], [-4.391782, 9.187954, 7.148312], [0.877316, 5.31157, 6.610668], [-4.391595, 6.997428, 6.224544], [0.877627, 3.022849, 5.12274], [2.635173, 4.823568, 5.119448], [-2.646537, 5.266347, 14.200481], [2.620774, 6.959706, 14.547544], [-2.647112, 3.071335, 15.125402], [-0.896904, 4.698041, 15.689305], [-2.626508, 6.430696, 16.307475], [-0.890984, 2.497147, 16.786484], [-2.634359, 4.171961, 17.377549], [-0.880004, 5.837555, 17.920857], [0.876822, 6.401786, 0.317239], [-0.888689, 2.510656, 0.866351], [-2.633247, 4.187012, 1.438185], [2.63116, 5.827944, 1.932194], [0.877783, 7.554004, 2.549193], [-0.878895, 3.630751, 3.093519], [-2.637438, 5.317657, 3.633954], [-0.875539, 1.446869, 4.018662], [0.865185, 7.446001, 13.08374], [-0.878759, 3.677721, 13.073416], [-2.634663, 5.265346, 11.988263], [2.634907, 6.957281, 11.597623], [-2.637406, 3.078419, 11.054917], [-0.879774, 4.703377, 10.515768], [0.878337, 6.438562, 9.883309], [-0.878801, 2.523348, 9.393799], [-2.636087, 4.185964, 8.810551], [-0.87931, 5.829182, 8.320188], [0.877602, 7.561515, 7.687465], [-0.879033, 3.631462, 7.148069], [-2.636993, 5.311539, 6.611702], [-0.87853, 1.440685, 6.226212], [-2.636467, 3.022306, 5.122044], [-0.880749, 4.824103, 5.120652]]}, "relaxed_by_dft_angstrom": {"symbols": ["Co", "Co", "Co", "Co", "Co", "Co", "Co", "Co", "Co", "Co", "Co", "Co", "Co", "Co", "Co", "Co", "Co", "Co", "Co", "Co", "Co", "Co", "Co", "Co", "Co", "Co", "Co", "Co", "Co", "Co", "Co", "Co", "Co", "Co", "Co", "Re", "Co", "Co", "Co", "Co", "Co", "Co", "Co", "Co", "Co", "Co", "Co", "Co", "Co", "Co", "Co", "Co", "Co", "Co", "Co", "Co", "Co", "Co", "Co", "Co", "Co", "Co", "Co", "Co", "Co", "Co", "Co", "Co", "Co", "Co", "Co", "Co", "Co", "Co", "Co", "Co", "Co", "Co", "Co", "Co", "Co", "Co", "Co", "Co", "Co", "Co", "Co", "Co", "Co", "Co", "Co", "Co", "Co", "Co", "Co", "Co"], "cell": [[3.5138, 5.555806, 0.0], [-7.0276, 5.555806, 0.0], [0.0, 1.111161, 18.178242]], "positions": [[-2.522387, 10.846361, 14.165677], [-0.881701, 6.943334, 14.590059], [-2.554658, 8.62604, 15.114956], [-4.366614, 4.720984, 15.706195], [-6.131066, 6.447647, 16.30011], [-0.868877, 8.070008, 16.815624], [-2.603054, 9.728419, 17.396226], [-4.389028, 5.841862, 17.930216], [-2.626417, 6.411787, 0.328449], [-0.871883, 8.071852, 0.879499], [-2.635026, 9.742427, 1.436215], [-0.875079, 5.828386, 1.936548], [-2.635516, 7.558752, 2.550911], [-0.874982, 9.189064, 3.098668], [-6.149237, 5.31168, 3.633471], [-0.881577, 7.003865, 4.022773], [-2.630424, 7.437412, 13.080531], [-0.872118, 9.240199, 13.066194], [-2.639158, 10.826119, 11.968551], [-0.885653, 6.942927, 11.580118], [-2.636146, 8.633024, 11.049973], [-4.393918, 4.703899, 10.516027], [-2.636154, 6.431457, 9.881154], [-0.880973, 8.079247, 9.388148], [-2.635001, 9.743827, 8.80784], [-4.393865, 5.829946, 8.318641], [-2.636236, 7.560302, 7.688843], [-0.880364, 9.190132, 7.146261], [-6.149861, 5.314462, 6.61129], [-0.881166, 7.000108, 6.228017], [-2.636577, 8.581468, 5.125873], [-4.393496, 4.830967, 5.12215], [0.782289, 5.251679, 14.159444], [-4.373577, 7.017098, 14.620343], [0.811248, 3.048664, 15.110853], [-4.385621, 10.245243, 15.602286], [0.846662, 6.429698, 16.292929], [-4.381951, 8.047572, 16.839832], [0.844468, 4.156379, 17.387635], [2.626722, 5.83785, 17.930844], [-6.156217, 6.402393, 0.320058], [-4.392879, 8.075705, 0.86613], [0.873235, 4.181875, 1.43743], [-4.391681, 5.83144, 1.931911], [0.876385, 1.995736, 2.546391], [-4.395469, 9.18761, 3.097276], [0.876594, 5.316016, 3.635657], [-4.394586, 7.004802, 4.019087], [-6.128837, 7.450642, 13.07543], [-4.372189, 9.247742, 13.051969], [0.884676, 5.261446, 11.964902], [-4.385223, 6.947403, 11.585862], [0.883523, 3.07475, 11.048811], [-4.390112, 10.261744, 10.503467], [-6.151396, 6.4383, 9.881031], [-4.389704, 8.078739, 9.391898], [0.878429, 4.187366, 8.810398], [2.634725, 5.831889, 8.315792], [0.877992, 2.008925, 7.687722], [-4.392197, 9.190314, 7.148106], [0.876699, 5.313169, 6.611529], [-4.393671, 7.001526, 6.226434], [0.877301, 3.026325, 5.120639], [2.634789, 4.828562, 5.12288], [-2.649944, 5.270233, 14.200247], [2.619757, 6.960655, 14.525253], [-2.646398, 3.066288, 15.119166], [-0.909254, 4.693561, 15.697703], [-2.623693, 6.438566, 16.315118], [-0.898462, 2.489268, 16.795888], [-2.633448, 4.175644, 17.382642], [-0.874488, 5.836521, 17.926092], [0.875552, 6.402273, 0.32161], [-0.886083, 2.510098, 0.872173], [-2.632495, 4.187954, 1.441394], [2.629977, 5.82635, 1.933429], [0.878988, 7.551967, 2.554202], [-0.880812, 3.630618, 3.099349], [-2.635759, 5.316927, 3.636696], [-0.875425, 1.446502, 4.021794], [0.849383, 7.432552, 13.081467], [-0.906872, 3.681254, 13.073385], [-2.638417, 5.266791, 11.986346], [2.63339, 6.962179, 11.594922], [-2.640914, 3.073868, 11.053904], [-0.880141, 4.699829, 10.516693], [0.879502, 6.436477, 9.8806], [-0.880878, 2.523255, 9.391628], [-2.638183, 4.185081, 8.811743], [-0.879493, 5.827557, 8.320062], [0.876074, 7.56199, 7.686795], [-0.880914, 3.633629, 7.149175], [-2.636636, 5.311375, 6.613285], [-0.878468, 1.445616, 6.227919], [-2.636885, 3.024048, 5.120768], [-0.879796, 4.827321, 5.123863]]}}, {"cell": "clean Σ5(100) twist boundary", "dft_version": "0.2.0", "k_mesh": [4, 4, 2], "energy_eV": -513145.8008726877, "stress_GPa": [[2.1205, -0.0032, 0.052], [-0.0032, 2.1253, -0.1039], [0.052, -0.1039, 0.7762]], "total_site_moment_bohr_magnetons": 195.7, "start_made_by": "relaxation in the learned potential PET-OMat", "start_angstrom": {"symbols": ["Co", "Co", "Co", "Co", "Co", "Co", "Co", "Co", "Co", "Co", "Co", "Co", "Co", "Co", "Co", "Co", "Co", "Co", "Co", "Co", "Co", "Co", "Co", "Co", "Co", "Co", "Co", "Co", "Co", "Co", "Co", "Co", "Co", "Co", "Co", "Co", "Co", "Co", "Co", "Co", "Co", "Co", "Co", "Co", "Co", "Co", "Co", "Co", "Co", "Co", "Co", "Co", "Co", "Co", "Co", "Co", "Co", "Co", "Co", "Co", "Co", "Co", "Co", "Co", "Co", "Co", "Co", "Co", "Co", "Co", "Co", "Co", "Co", "Co", "Co", "Co", "Co", "Co", "Co", "Co", "Co", "Co", "Co", "Co", "Co", "Co", "Co", "Co", "Co", "Co", "Co", "Co", "Co", "Co", "Co", "Co", "Co", "Co", "Co", "Co"], "cell": [[7.453895, -2.484632, 0.0], [2.484632, 7.453895, 0.0], [0.041411, -0.082821, 18.012229]], "positions": [[7.555285, 2.411191, 14.566749], [2.457577, 2.412761, 14.564645], [2.53662, 4.83325, 14.547994], [4.999454, 2.428413, 14.39701], [7.508661, -0.006897, 14.579157], [8.761604, 3.664341, 16.238944], [3.777966, 3.635213, 16.248772], [6.243269, 1.19243, 16.242713], [1.264661, 1.160509, 16.253542], [1.291151, 3.660859, 16.351185], [2.486001, 7.464932, 0.010518], [7.440442, 0.000803, 0.009139], [7.444361, 2.511895, 0.010707], [2.500426, 2.479785, 0.010321], [2.503322, 4.995065, 0.011922], [1.223394, 1.243916, 1.786878], [1.245772, 3.738006, 1.681547], [8.720062, 3.747938, 1.788441], [3.739682, 3.717143, 1.787354], [6.204811, 1.275381, 1.787699], [2.422438, 2.496818, 3.469056], [2.486878, 4.914631, 3.468794], [2.488417, 7.46432, 3.637353], [7.458682, 0.075435, 3.467399], [7.521989, 2.493816, 3.467871], [2.769241, 5.7717, 12.472725], [7.165768, -0.792041, 12.474829], [6.664953, 2.788164, 12.49148], [8.703415, 1.23207, 12.642464], [3.291428, 2.215989, 12.460317], [6.980185, 1.015601, 10.80053], [1.482067, 2.015431, 10.790702], [8.460918, 2.968712, 10.796761], [2.963584, 3.974241, 10.785932], [7.464391, -2.47404, 10.688289], [8.698516, 1.25148, 9.016727], [3.215246, 2.239615, 9.018106], [2.741839, 5.705359, 9.016538], [7.203685, -0.715155, 9.016925], [6.733015, 2.747258, 9.015323], [2.964139, 3.974005, 7.240367], [4.972838, 2.495453, 7.345698], [6.980726, 1.01503, 7.238804], [1.48323, 2.018467, 7.239891], [8.462793, 2.970995, 7.239546], [7.170519, -0.787765, 5.558189], [6.658802, 2.782363, 5.558451], [8.699477, 1.253781, 5.389892], [3.285895, 2.209428, 5.559846], [2.773953, 5.778308, 5.559375], [2.586021, -0.073441, 14.566749], [7.426841, 4.897393, 14.564645], [5.021252, -0.136013, 14.547994], [2.514822, 7.397676, 14.39701], [5.024029, 4.962367, 14.579157], [3.792341, 1.17971, 16.238944], [6.262598, -1.33405, 16.248772], [3.758637, 6.161694, 16.242713], [6.233924, 3.645141, 16.253542], [6.260415, 6.145491, 16.351185], [4.970633, 2.495669, 0.010518], [4.95581, 4.970066, 0.009139], [2.475097, 0.027263, 0.010707], [7.469689, 4.964416, 0.010321], [4.987954, 0.025801, 0.011922], [6.192657, 3.728548, 1.786878], [6.215035, 6.222638, 1.681547], [3.750799, 1.263307, 1.788441], [6.224313, -1.25212, 1.787354], [3.720179, 6.244645, 1.787699], [7.391701, 4.98145, 3.469056], [4.97151, -0.054632, 3.468794], [4.973049, 2.495057, 3.637353], [4.97405, 5.044698, 3.467399], [2.552725, 0.009185, 3.467871], [5.253872, 0.802436, 12.472725], [4.681136, 4.177223, 12.474829], [1.69569, 0.303532, 12.49148], [3.734152, -1.252562, 12.642464], [8.260691, 4.700621, 12.460317], [4.495553, 5.984865, 10.80053], [6.451331, 4.500063, 10.790702], [3.491655, 0.48408, 10.796761], [5.448216, -0.995022, 10.785932], [4.979759, 2.495223, 10.688289], [3.729253, -1.233151, 9.016727], [8.184509, 4.724247, 9.018106], [5.226471, 0.736095, 9.016538], [4.719053, 4.254109, 9.016925], [1.763752, 0.262626, 9.015323], [5.448771, -0.995259, 7.240367], [7.45747, -2.473811, 7.345698], [4.496095, 5.984294, 7.238804], [6.452494, 4.503098, 7.239891], [3.49353, 0.486364, 7.239546], [4.685887, 4.181498, 5.558189], [1.689539, 0.297731, 5.558451], [3.730213, -1.230851, 5.389892], [8.255159, 4.69406, 5.559846], [5.258585, 0.809045, 5.559375]]}, "relaxed_by_dft_angstrom": {"symbols": ["Co", "Co", "Co", "Co", "Co", "Co", "Co", "Co", "Co", "Co", "Co", "Co", "Co", "Co", "Co", "Co", "Co", "Co", "Co", "Co", "Co", "Co", "Co", "Co", "Co", "Co", "Co", "Co", "Co", "Co", "Co", "Co", "Co", "Co", "Co", "Co", "Co", "Co", "Co", "Co", "Co", "Co", "Co", "Co", "Co", "Co", "Co", "Co", "Co", "Co", "Co", "Co", "Co", "Co", "Co", "Co", "Co", "Co", "Co", "Co", "Co", "Co", "Co", "Co", "Co", "Co", "Co", "Co", "Co", "Co", "Co", "Co", "Co", "Co", "Co", "Co", "Co", "Co", "Co", "Co", "Co", "Co", "Co", "Co", "Co", "Co", "Co", "Co", "Co", "Co", "Co", "Co", "Co", "Co", "Co", "Co", "Co", "Co", "Co", "Co"], "cell": [[7.453895, -2.484632, 0.0], [2.484632, 7.453895, 0.0], [0.041411, -0.082821, 18.012229]], "positions": [[7.574829, 2.418711, 14.557733], [2.432145, 2.408647, 14.555177], [2.541164, 4.8124, 14.54188], [4.997622, 2.438359, 14.390403], [7.501468, 0.018266, 14.568661], [8.760157, 3.667073, 16.238679], [3.775393, 3.638, 16.252567], [6.242209, 1.196888, 16.241998], [1.262055, 1.164891, 16.256473], [1.288668, 3.663792, 16.35432], [2.48478, 7.466717, 0.010639], [7.432556, 0.006865, 0.010212], [7.447611, 2.520779, 0.010316], [2.496038, 2.474037, 0.010935], [2.510206, 4.99364, 0.011153], [1.222444, 1.245851, 1.785334], [1.245297, 3.739597, 1.678866], [8.720533, 3.748169, 1.787261], [3.738557, 3.717602, 1.785328], [6.205424, 1.27712, 1.787202], [2.399749, 2.491655, 3.476951], [2.492056, 4.89271, 3.477289], [2.486952, 7.46588, 3.64385], [7.45224, 0.099365, 3.477366], [7.544876, 2.500732, 3.477572], [2.786984, 5.782823, 12.481741], [7.147217, -0.809918, 12.484297], [6.650999, 2.804309, 12.497594], [8.710272, 1.224636, 12.649071], [3.307243, 2.195138, 12.470813], [6.981502, 1.012804, 10.800795], [1.482753, 2.0117, 10.786907], [8.463848, 2.965188, 10.797476], [2.965526, 3.969527, 10.783001], [7.465246, -2.477787, 10.685154], [8.699212, 1.249433, 9.016606], [3.215365, 2.22967, 9.017033], [2.750897, 5.702629, 9.016929], [7.196454, -0.715217, 9.016311], [6.736006, 2.75362, 9.016092], [2.965117, 3.972084, 7.241911], [4.973826, 2.494118, 7.348379], [6.981194, 1.015268, 7.239984], [1.482923, 2.017292, 7.241917], [8.464552, 2.970443, 7.240043], [7.152775, -0.802818, 5.550295], [6.644372, 2.799658, 5.549956], [8.699845, 1.251672, 5.383395], [3.301175, 2.189917, 5.549879], [2.793218, 5.792469, 5.549673], [2.605566, -0.06592, 14.557733], [7.401409, 4.893279, 14.555177], [5.025795, -0.156864, 14.54188], [2.51299, 7.407622, 14.390403], [5.016837, 4.987529, 14.568661], [3.790894, 1.182442, 16.238679], [6.260024, -1.331263, 16.252567], [3.757577, 6.166151, 16.241998], [6.231318, 3.649522, 16.256473], [6.257931, 6.148423, 16.35432], [4.969412, 2.497453, 0.010639], [4.947925, 4.976129, 0.010212], [2.478348, 0.036147, 0.010316], [7.465301, 4.958669, 0.010935], [4.994838, 0.024376, 0.011153], [6.191707, 3.730483, 1.785334], [6.21456, 6.224229, 1.678866], [3.751269, 1.263538, 1.787261], [6.223189, -1.251661, 1.785328], [3.720792, 6.246383, 1.787202], [7.369012, 4.976286, 3.476951], [4.976688, -0.076554, 3.477289], [4.971583, 2.496616, 3.64385], [4.967609, 5.068629, 3.477366], [2.575613, 0.016101, 3.477572], [5.271616, 0.813559, 12.481741], [4.662586, 4.159346, 12.484297], [1.681735, 0.319677, 12.497594], [3.741009, -1.259995, 12.649071], [8.276506, 4.679769, 12.470813], [4.49687, 5.982068, 10.800795], [6.452016, 4.496331, 10.786907], [3.494584, 0.480557, 10.797476], [5.450158, -0.999736, 10.783001], [4.980614, 2.491477, 10.685154], [3.729948, -1.235199, 9.016606], [8.184628, 4.714302, 9.017033], [5.235528, 0.733366, 9.016929], [4.711823, 4.254047, 9.016311], [1.766742, 0.268989, 9.016092], [5.449749, -0.99718, 7.241911], [7.458458, -2.475146, 7.348379], [4.496562, 5.984532, 7.239984], [6.452186, 4.501924, 7.241917], [3.495288, 0.485811, 7.240043], [4.668143, 4.166445, 5.550295], [1.675108, 0.315026, 5.549956], [3.730581, -1.232959, 5.383395], [8.270438, 4.674549, 5.549879], [5.27785, 0.823206, 5.549673]]}}, {"cell": "Σ5(100) twist boundary with one Re", "site": "in place of one Co, with the grains slid, 12 neighbours at 2.58–2.63 Å and the next at 3.41, +0.6 µB", "energy_from_the_grain_eV": -0.35, "dft_version": "0.2.0", "k_mesh": [4, 4, 2], "energy_eV": -518894.2420024556, "stress_GPa": [[1.5183, -0.0025, 0.0495], [-0.0025, 1.5203, -0.1011], [0.0495, -0.1011, 0.0249]], "total_site_moment_bohr_magnetons": 194.07, "start_made_by": "relaxation in the learned potential PET-OMat", "start_angstrom": {"symbols": ["Co", "Co", "Co", "Co", "Co", "Co", "Co", "Co", "Co", "Co", "Co", "Co", "Co", "Co", "Co", "Co", "Co", "Co", "Co", "Co", "Co", "Co", "Co", "Co", "Co", "Co", "Co", "Co", "Co", "Co", "Co", "Co", "Co", "Co", "Co", "Co", "Co", "Co", "Co", "Co", "Co", "Co", "Co", "Co", "Co", "Co", "Re", "Co", "Co", "Co", "Co", "Co", "Co", "Co", "Co", "Co", "Co", "Co", "Co", "Co", "Co", "Co", "Co", "Co", "Co", "Co", "Co", "Co", "Co", "Co", "Co", "Co", "Co", "Co", "Co", "Co", "Co", "Co", "Co", "Co", "Co", "Co", "Co", "Co", "Co", "Co", "Co", "Co", "Co", "Co", "Co", "Co", "Co", "Co", "Co", "Co", "Co", "Co", "Co", "Co"], "cell": [[7.453895, -2.484632, 0.0], [2.484632, 7.453895, 0.0], [0.041411, -0.082821, 18.012229]], "positions": [[7.692166, 1.920257, 14.557894], [2.760052, 1.844208, 14.541707], [2.766941, 4.396064, 14.395876], [5.271525, 1.989667, 14.577676], [7.795535, -0.548102, 14.562644], [8.992261, 3.139122, 16.251273], [4.003929, 3.180034, 16.249238], [6.48058, 0.666725, 16.257226], [1.537188, 0.681494, 16.355612], [1.552962, 3.169623, 16.242188], [2.716739, 6.959231, 0.006241], [7.685556, -0.465341, 0.009082], [7.720727, 1.989689, 0.011595], [2.746436, 2.004296, 0.010083], [2.739454, 4.479658, 0.00822], [1.492674, 0.755427, 1.679659], [1.514009, 3.245853, 1.78101], [8.9606, 3.219678, 1.784336], [3.961501, 3.259486, 1.783713], [6.441348, 0.742163, 1.783318], [2.708772, 1.9289, 3.476918], [2.740049, 4.461322, 3.64582], [2.737647, 7.028493, 3.471378], [7.757846, -0.470804, 3.475004], [7.681787, 2.001265, 3.461027], [2.464977, 6.183593, 12.490439], [6.897327, -0.20075, 12.510586], [6.45396, 3.242785, 12.652454], [8.517335, 1.722128, 12.472199], [3.037892, 2.777854, 12.492584], [6.704833, 1.523316, 10.797093], [1.259788, 2.476545, 10.806538], [8.18758, 3.484133, 10.793719], [2.749083, 4.486933, 10.697947], [7.232565, -1.959769, 10.809899], [8.440684, 1.749221, 9.029804], [2.990515, 2.721154, 9.03052], [2.496782, 6.251017, 9.032272], [6.979811, -0.227358, 9.029913], [6.467315, 3.255592, 9.032667], [2.741514, 4.490451, 7.355108], [4.737982, 3.0067, 7.268224], [6.709549, 1.520207, 7.271238], [1.273041, 2.481884, 7.251283], [8.19639, 3.491148, 7.268711], [6.906789, -0.177389, 5.551511], [6.450678, 3.264618, 5.401014], [8.533188, 1.705814, 5.556564], [3.067142, 2.771838, 5.550603], [2.447069, 6.206813, 5.553492], [2.722832, -0.56596, 14.558388], [7.728498, 4.328762, 14.541146], [5.251369, -0.573307, 14.395924], [2.785922, 6.958959, 14.578706], [5.311509, 4.419698, 14.562112], [4.025151, 0.653642, 16.249928], [6.486169, -1.788108, 16.248154], [3.995252, 5.633388, 16.256144], [6.506298, 3.16596, 16.358517], [6.521364, 5.651933, 16.243536], [5.201779, 1.988019, 0.010877], [5.198893, 4.503005, 0.01343], [2.749835, -0.495514, 0.007321], [7.714891, 4.490716, 0.01413], [5.224117, -0.489244, 0.008252], [6.462006, 3.240102, 1.688055], [6.480263, 5.739556, 1.784943], [3.982408, 0.732262, 1.780854], [6.454637, -1.706123, 1.778548], [3.953836, 5.719453, 1.778421], [7.682796, 4.431027, 3.457669], [5.224107, -0.508097, 3.645736], [5.218709, 2.042375, 3.455116], [5.25792, 4.502847, 3.45744], [2.6936, -0.480549, 3.479667], [4.950926, 1.21589, 12.488788], [4.414563, 4.767487, 12.509534], [1.484958, 0.758571, 12.655773], [3.549574, -0.763552, 12.473394], [8.004761, 5.260673, 12.491041], [4.218211, 6.494117, 10.802076], [6.226852, 4.962738, 10.801443], [3.216832, 0.997738, 10.798367], [5.233503, -0.482346, 10.697656], [4.746642, 3.007771, 10.804699], [3.464761, -0.731965, 9.032872], [7.96287, 5.211486, 9.027099], [4.977887, 1.27553, 9.028876], [4.488885, 4.745472, 9.026047], [1.49819, 0.770959, 9.031487], [5.226056, -0.479532, 7.355693], [7.233048, -1.944634, 7.251684], [4.206118, 6.501396, 7.253218], [6.224293, 4.977095, 7.266879], [3.216315, 0.988959, 7.251924], [4.38236, 4.782351, 5.549893], [1.480364, 0.782114, 5.383902], [3.52312, -0.787464, 5.558897], [8.024902, 5.296489, 5.54846], [4.942349, 1.196862, 5.553161]]}, "relaxed_by_dft_angstrom": {"symbols": ["Co", "Co", "Co", "Co", "Co", "Co", "Co", "Co", "Co", "Co", "Co", "Co", "Co", "Co", "Co", "Co", "Co", "Co", "Co", "Co", "Co", "Co", "Co", "Co", "Co", "Co", "Co", "Co", "Co", "Co", "Co", "Co", "Co", "Co", "Co", "Co", "Co", "Co", "Co", "Co", "Co", "Co", "Co", "Co", "Co", "Co", "Re", "Co", "Co", "Co", "Co", "Co", "Co", "Co", "Co", "Co", "Co", "Co", "Co", "Co", "Co", "Co", "Co", "Co", "Co", "Co", "Co", "Co", "Co", "Co", "Co", "Co", "Co", "Co", "Co", "Co", "Co", "Co", "Co", "Co", "Co", "Co", "Co", "Co", "Co", "Co", "Co", "Co", "Co", "Co", "Co", "Co", "Co", "Co", "Co", "Co", "Co", "Co", "Co", "Co"], "cell": [[7.453895, -2.484632, 0.0], [2.484632, 7.453895, 0.0], [0.041411, -0.082821, 18.012229]], "positions": [[7.650837, 1.91484, 14.55815], [2.785549, 1.839798, 14.549012], [2.761495, 4.42454, 14.393711], [5.260755, 2.007846, 14.574408], [7.818004, -0.559899, 14.568226], [8.988722, 3.145855, 16.251574], [4.003907, 3.187479, 16.246991], [6.477021, 0.673729, 16.257611], [1.534305, 0.68559, 16.352517], [1.551267, 3.176295, 16.240755], [2.709855, 6.970712, 0.002442], [7.695848, -0.458172, 0.003024], [7.708931, 1.98446, 0.009893], [2.753103, 2.013418, 0.004477], [2.729558, 4.490872, 0.006657], [1.489564, 0.761957, 1.678555], [1.511624, 3.24935, 1.774529], [8.958778, 3.228003, 1.775531], [3.959652, 3.267564, 1.774301], [6.438433, 0.748217, 1.774145], [2.734749, 1.927494, 3.473894], [2.73584, 4.48774, 3.634364], [2.726622, 7.051972, 3.476689], [7.779639, -0.477101, 3.474414], [7.648625, 1.99712, 3.449412], [2.434664, 6.15276, 12.49525], [6.907512, -0.177307, 12.508483], [6.472501, 3.220183, 12.657747], [8.526795, 1.702818, 12.476257], [3.038832, 2.802135, 12.491058], [6.706696, 1.515873, 10.799554], [1.262549, 2.470223, 10.812006], [8.190153, 3.476563, 10.795932], [2.749055, 4.481621, 10.70296], [7.236088, -1.966661, 10.814623], [8.445782, 1.735673, 9.033733], [2.998416, 2.721029, 9.038834], [2.486166, 6.245523, 9.038057], [6.991824, -0.231229, 9.037097], [6.468725, 3.23911, 9.03471], [2.74183, 4.482933, 7.354819], [4.730967, 2.99533, 7.289734], [6.715616, 1.503396, 7.289356], [1.274263, 2.473448, 7.255945], [8.207449, 3.486663, 7.288788], [6.908084, -0.137287, 5.554929], [6.467526, 3.244768, 5.397301], [8.557039, 1.659225, 5.540465], [3.092422, 2.802766, 5.551568], [2.39614, 6.16574, 5.554474], [2.680335, -0.570264, 14.558961], [7.754438, 4.3255, 14.547901], [5.246081, -0.544963, 14.393702], [2.775379, 6.978186, 14.575745], [5.332281, 4.408898, 14.566699], [4.022195, 0.660369, 16.250119], [6.485783, -1.780905, 16.24584], [3.991527, 5.640242, 16.256107], [6.503319, 3.170287, 16.354258], [6.519625, 5.658243, 16.241756], [5.195053, 1.999578, 0.008794], [5.209227, 4.510391, 0.009254], [2.737947, -0.500908, 0.003586], [7.721388, 4.499998, 0.010627], [5.213915, -0.4784, 0.006659], [6.458664, 3.246637, 1.689038], [6.477908, 5.747184, 1.775528], [3.976405, 0.740842, 1.775449], [6.457404, -1.699218, 1.773261], [3.951794, 5.73061, 1.773909], [7.706929, 4.4359, 3.447281], [5.22044, -0.482849, 3.634406], [5.208963, 2.058979, 3.45083], [5.271641, 4.494594, 3.449263], [2.654874, -0.484348, 3.476731], [4.919416, 1.183383, 12.490365], [4.422845, 4.791588, 12.503313], [1.503009, 0.735914, 12.657341], [3.557373, -0.782173, 12.480732], [8.00764, 5.286816, 12.486353], [4.220881, 6.488526, 10.804112], [6.230857, 4.958334, 10.807033], [3.217311, 0.990764, 10.800495], [5.234078, -0.487536, 10.703043], [4.748045, 3.001637, 10.809627], [3.466646, -0.743242, 9.039603], [7.973424, 5.215983, 9.033176], [4.965459, 1.266044, 9.032744], [4.496869, 4.743596, 9.031706], [1.499227, 0.754397, 9.035641], [5.226855, -0.486186, 7.354731], [7.237357, -1.95487, 7.257085], [4.211821, 6.494755, 7.257484], [6.224338, 4.979962, 7.288642], [3.216334, 0.98278, 7.25663], [4.379205, 4.824055, 5.543948], [1.496199, 0.760501, 5.376314], [3.543961, -0.832887, 5.552308], [8.053203, 5.331231, 5.540328], [4.888933, 1.152962, 5.543578]]}}, {"cell": "Σ5(100) twist boundary with one Re", "site": "in place of one Co, 0.1 Å from site 6, with like sites only 2.45 Å apart, 12 neighbours at 2.45–2.59 Å and the next at 3.46, +0.3 µB", "energy_from_the_grain_eV": -0.084, "dft_version": "0.2.0", "k_mesh": [4, 4, 2], "energy_eV": -518893.970711468, "stress_GPa": [[1.3411, -0.0208, 0.0644], [-0.0208, 1.336, 0.1237], [0.0644, 0.1237, -0.2157]], "total_site_moment_bohr_magnetons": 193.29, "start_made_by": "relaxation in the learned potential PET-OMat", "start_angstrom": {"symbols": ["Co", "Co", "Co", "Co", "Co", "Co", "Co", "Co", "Co", "Co", "Co", "Co", "Co", "Co", "Co", "Co", "Co", "Co", "Co", "Co", "Co", "Co", "Co", "Co", "Co", "Co", "Co", "Co", "Co", "Co", "Co", "Co", "Co", "Co", "Co", "Co", "Co", "Co", "Co", "Co", "Co", "Co", "Co", "Co", "Co", "Co", "Co", "Co", "Co", "Co", "Co", "Co", "Co", "Co", "Co", "Re", "Co", "Co", "Co", "Co", "Co", "Co", "Co", "Co", "Co", "Co", "Co", "Co", "Co", "Co", "Co", "Co", "Co", "Co", "Co", "Co", "Co", "Co", "Co", "Co", "Co", "Co", "Co", "Co", "Co", "Co", "Co", "Co", "Co", "Co", "Co", "Co", "Co", "Co", "Co", "Co", "Co", "Co", "Co", "Co"], "cell": [[7.453895, -2.484632, 0.0], [2.484632, 7.453895, 0.0], [0.041411, -0.082821, 18.012229]], "positions": [[7.562199, 2.345981, 14.56706], [2.3914, 2.372425, 14.511295], [2.537713, 4.785347, 14.525165], [5.016964, 2.426384, 14.374529], [7.492204, -0.032132, 14.580713], [8.739098, 3.612798, 16.239612], [3.754679, 3.621484, 16.257302], [6.261815, 1.131284, 16.254376], [1.219275, 1.118731, 16.264475], [1.296985, 3.613201, 16.358302], [2.459657, 7.419286, 0.024954], [7.421253, -0.0428, 0.023041], [7.44233, 2.459294, 0.026712], [2.474526, 2.434272, 0.038514], [2.494173, 4.947141, 0.029231], [1.207322, 1.19615, 1.782465], [1.236153, 3.69207, 1.703639], [8.703799, 3.697329, 1.816359], [3.719077, 3.667923, 1.799756], [6.188065, 1.223122, 1.793998], [2.378528, 2.427846, 3.499684], [2.484156, 4.845917, 3.505465], [2.472037, 7.44107, 3.654157], [7.442195, 0.050179, 3.476987], [7.517664, 2.438873, 3.478894], [2.811795, 5.840671, 12.493239], [7.167188, -0.749105, 12.465508], [6.682003, 2.8734, 12.506956], [8.712066, 1.271642, 12.639255], [3.327305, 2.27149, 12.454218], [6.996309, 1.075214, 10.799884], [1.502429, 2.075388, 10.772662], [8.484513, 3.029024, 10.807225], [2.982689, 4.033957, 10.779057], [7.489619, -2.41918, 10.689399], [8.715592, 1.31362, 9.018935], [3.238335, 2.289961, 9.019412], [2.768751, 5.763949, 9.01936], [7.21306, -0.655702, 9.01865], [6.758242, 2.813604, 9.018412], [2.981078, 4.034232, 7.251219], [5.000214, 2.548886, 7.352096], [6.99662, 1.076277, 7.242886], [1.502064, 2.076371, 7.258222], [8.482188, 3.029399, 7.23432], [7.173555, -0.752387, 5.573084], [6.663899, 2.872655, 5.543697], [8.703009, 1.288585, 5.394373], [3.319865, 2.263376, 5.568825], [2.814832, 5.844813, 5.546003], [2.535997, -0.169994, 14.542267], [7.361519, 4.791938, 14.537031], [5.043656, -0.256392, 14.489729], [2.470375, 7.400125, 14.390946], [5.000375, 4.926576, 14.583989], [3.776465, 1.121623, 16.204452], [6.223513, -1.390182, 16.261521], [3.731076, 6.126803, 16.254578], [6.214941, 3.576932, 16.285507], [6.243718, 6.054215, 16.348597], [4.963305, 2.453468, 0.041112], [4.929976, 4.926364, 0.027619], [2.456588, -0.027428, 0.033862], [7.445148, 4.897626, 0.02792], [4.988543, -0.046687, 0.039318], [6.179801, 3.679794, 1.793784], [6.205864, 6.168954, 1.694826], [3.735638, 1.211322, 1.804662], [6.206039, -1.306415, 1.804937], [3.697132, 6.195533, 1.800553], [7.34815, 4.915208, 3.505469], [4.966447, -0.122241, 3.497877], [4.954596, 2.46989, 3.64883], [4.957347, 5.02135, 3.475803], [2.549811, -0.044021, 3.472455], [5.290143, 0.865544, 12.488114], [4.68479, 4.21628, 12.467052], [1.701684, 0.404158, 12.505662], [3.738697, -1.225819, 12.638962], [8.290748, 4.758158, 12.460809], [4.510679, 6.046581, 10.799721], [6.470936, 4.554651, 10.775716], [3.512076, 0.542435, 10.807616], [5.464394, -0.937419, 10.776176], [5.008146, 2.549365, 10.687465], [3.744685, -1.171751, 9.019348], [8.206702, 4.774577, 9.018864], [5.251849, 0.793849, 9.019031], [4.728725, 4.31344, 9.01896], [1.78803, 0.330148, 9.018761], [5.464416, -0.934745, 7.251138], [7.485267, -2.419599, 7.353157], [4.512753, 6.046507, 7.242148], [6.470284, 4.561202, 7.258761], [3.513179, 0.546069, 7.233541], [4.689568, 4.218209, 5.571661], [1.696213, 0.387875, 5.540772], [3.734206, -1.192964, 5.392559], [8.288707, 4.746471, 5.572575], [5.300812, 0.8749, 5.541247]]}, "relaxed_by_dft_angstrom": {"symbols": ["Co", "Co", "Co", "Co", "Co", "Co", "Co", "Co", "Co", "Co", "Co", "Co", "Co", "Co", "Co", "Co", "Co", "Co", "Co", "Co", "Co", "Co", "Co", "Co", "Co", "Co", "Co", "Co", "Co", "Co", "Co", "Co", "Co", "Co", "Co", "Co", "Co", "Co", "Co", "Co", "Co", "Co", "Co", "Co", "Co", "Co", "Co", "Co", "Co", "Co", "Co", "Co", "Co", "Co", "Co", "Re", "Co", "Co", "Co", "Co", "Co", "Co", "Co", "Co", "Co", "Co", "Co", "Co", "Co", "Co", "Co", "Co", "Co", "Co", "Co", "Co", "Co", "Co", "Co", "Co", "Co", "Co", "Co", "Co", "Co", "Co", "Co", "Co", "Co", "Co", "Co", "Co", "Co", "Co", "Co", "Co", "Co", "Co", "Co", "Co"], "cell": [[7.453895, -2.484632, 0.0], [2.484632, 7.453895, 0.0], [0.041411, -0.082821, 18.012229]], "positions": [[7.55913, 2.353864, 14.567335], [2.388439, 2.367018, 14.492725], [2.53521, 4.790608, 14.524672], [5.012517, 2.438896, 14.347751], [7.487347, -0.028967, 14.577501], [8.740466, 3.620895, 16.236657], [3.763163, 3.647752, 16.255536], [6.281848, 1.143206, 16.262121], [1.2068, 1.126626, 16.269114], [1.304705, 3.617723, 16.35702], [2.461436, 7.430128, 0.026263], [7.425866, -0.034927, 0.029426], [7.444831, 2.465945, 0.029671], [2.471176, 2.44928, 0.053099], [2.494756, 4.955323, 0.031831], [1.20532, 1.208276, 1.792637], [1.237147, 3.702568, 1.711056], [8.707457, 3.707857, 1.820762], [3.723342, 3.67928, 1.807518], [6.192759, 1.233782, 1.797583], [2.382833, 2.43827, 3.505565], [2.487444, 4.860929, 3.506899], [2.478632, 7.450717, 3.663712], [7.439593, 0.061953, 3.487323], [7.523343, 2.4524, 3.485279], [2.807926, 5.830691, 12.48313], [7.164599, -0.751666, 12.463084], [6.684155, 2.869787, 12.501852], [8.710741, 1.262467, 12.628188], [3.323634, 2.272004, 12.434627], [6.994088, 1.066907, 10.793622], [1.4974, 2.065286, 10.764399], [8.48231, 3.022796, 10.801782], [2.979039, 4.025448, 10.768457], [7.48547, -2.428135, 10.682688], [8.711732, 1.302427, 9.01524], [3.238807, 2.279894, 9.016856], [2.765422, 5.754824, 9.016092], [7.211829, -0.665827, 9.014176], [6.757339, 2.803775, 9.01537], [2.979326, 4.021906, 7.253449], [4.995976, 2.539508, 7.350993], [6.993308, 1.065559, 7.244534], [1.500413, 2.06455, 7.25968], [8.479961, 3.01985, 7.235706], [7.175968, -0.75848, 5.575974], [6.663247, 2.856848, 5.552729], [8.703468, 1.277749, 5.400262], [3.316207, 2.254736, 5.574804], [2.807309, 5.831093, 5.556114], [2.535871, -0.165778, 14.537312], [7.369475, 4.804018, 14.537033], [5.045204, -0.237646, 14.479061], [2.481457, 7.396481, 14.389694], [5.005527, 4.936177, 14.57504], [3.778994, 1.131237, 16.205577], [6.222398, -1.378113, 16.266463], [3.731688, 6.133951, 16.260808], [6.217336, 3.581687, 16.288245], [6.242784, 6.051351, 16.358267], [4.970689, 2.471605, 0.055493], [4.933328, 4.93056, 0.033819], [2.448656, -0.02854, 0.047336], [7.450714, 4.906541, 0.032232], [4.992519, -0.040337, 0.052455], [6.182434, 3.689105, 1.801932], [6.205275, 6.176497, 1.696729], [3.735305, 1.222128, 1.811735], [6.209045, -1.293073, 1.81168], [3.70154, 6.204172, 1.808148], [7.356339, 4.929085, 3.504351], [4.964276, -0.106208, 3.495713], [4.963106, 2.478881, 3.658455], [4.961766, 5.028435, 3.481891], [2.548829, -0.035472, 3.476927], [5.283444, 0.854179, 12.467482], [4.6853, 4.216165, 12.460885], [1.701163, 0.39874, 12.496849], [3.737143, -1.234926, 12.63333], [8.289647, 4.75664, 12.456509], [4.508403, 6.037251, 10.79596], [6.469702, 4.547881, 10.769845], [3.507961, 0.531919, 10.799971], [5.464171, -0.946293, 10.769041], [5.005769, 2.544191, 10.680775], [3.742683, -1.183733, 9.01456], [8.207584, 4.766695, 9.016305], [5.247411, 0.785806, 9.015872], [4.72937, 4.30442, 9.014433], [1.785306, 0.317867, 9.014415], [5.462557, -0.946918, 7.24987], [7.480482, -2.430416, 7.351277], [4.511368, 6.035529, 7.241344], [6.46877, 4.549558, 7.256961], [3.511036, 0.533803, 7.232485], [4.686502, 4.213355, 5.571728], [1.698393, 0.374255, 5.547555], [3.734282, -1.206819, 5.390858], [8.28289, 4.738254, 5.573902], [5.293073, 0.85825, 5.549569]]}}], "run_times": ["r²SCAN equation of state in the DFT code (1 atoms): 20 s on 16 vCPUs (Intel Xeon).", "vibrations with the learned potential PET-OMat (108 atoms): 93 s on 16 vCPUs (AMD EPYC).", "search for sites, and vibrations, with the learned potential PET-OMat, 4 runs (88 to 108 atoms): 119 to 195 s each on 16 vCPUs (AMD EPYC, Intel Xeon).", "r²SCAN relaxation, 2 runs (108 atoms): 507 to 1,245 s each on 16 vCPUs (AMD EPYC).", "search for the boundary's structure with the learned potential PET-OMat, 3 runs (88 to 100 atoms): 51 to 63 s each on 16 vCPUs (AMD EPYC).", "r²SCAN relaxation, 11 runs (88 to 100 atoms): 666 to 3,856 s each on 60 vCPUs (AMD EPYC, Intel Xeon)."]}